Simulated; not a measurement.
{"series": "The resistance that Mo adds to conductors' grain boundaries", "what_changes": "the conductor and its boundary, and with them the coverage, which is the calculated one nearest 3 guests per nm²", "about": "These values are gathered from the members' own records, and the series may have further members that aren't given here. A pair of members is compared in the methods that have both. The methods disagree on it if two put it in opposite orders, each by more than any stated margin, and it's otherwise too close to tell if one is within that margin. Signs are counted likewise. A percentage is null where the mean size is within the margin. Agreement between methods doesn't show that they're right.", "quantities": [{"quantity": "the added specific resistance, in fΩ m²", "methods_and_checks": [{"for": ["Mo at the Σ11 (113)[1-10] symmetric tilt boundary of Cu (fcc), 3.14 per nm²", "Mo at the Σ3 (112)[1-10] symmetric tilt boundary of Cu (fcc), 3.19 per nm²", "Mo at the Σ5 (210)[001] symmetric tilt boundary of Cu (fcc), 3.5 per nm²", "Mo at the Σ5 (310)[001] symmetric tilt boundary of Cu (fcc), 2.47 per nm²", "Mo at the Σ9 (221)[1-10] symmetric tilt boundary of Cu (fcc), 2.61 per nm²", "Mo in place of Ni at the (101) twin boundary of NiSi (MnP type), 1.98 per nm²"], "about": "The resistance leaves out the perfect crystals' ballistic one. We found no usable measurement of what a known amount of an impurity adds to a boundary's resistance. On elemental metals' clean boundaries this method missed its lab check, as in earlier studies, since real polycrystals resisted up to several times as much. The guests are an ordered array, relaxed from the lowest site that a dilute search found."}, {"for": ["Mo at the Σ27 (115)[1-10] symmetric tilt boundary of Cu (fcc), 3.01 per nm²", "Mo at the Σ3 (111)[1-10] symmetric tilt boundary of Cu (fcc), 3.01 per nm²", "Mo at the (10-11)[1-210] symmetric tilt boundary of Ru (hcp), 2.53 per nm²", "Mo at the (10-12)[1-210] symmetric tilt boundary of Ru (hcp), 2.92 per nm²", "Mo at the (10-13)[1-210] symmetric tilt boundary of Ru (hcp), 2.25 per nm²", "Mo at the (11-21)[1-100] symmetric tilt boundary of Ru (hcp), 2.39 per nm²", "Mo at the (11-22)[1-100] symmetric tilt boundary of Ru (hcp), 4.23 per nm²", "Mo at the (11-23)[1-100] symmetric tilt boundary of Ru (hcp), 3.63 per nm²", "Mo at the (11-24)[1-100] symmetric tilt boundary of Ru (hcp), 3.1 per nm²", "Mo at the (20-21)[1-210] symmetric tilt boundary of Ru (hcp), 4.18 per nm²", "Mo at the (21-31) twin boundary of Ru (hcp), 3.21 per nm²", "Mo at the Σ11 (113)[1-10] symmetric tilt boundary of Rh (fcc), 2.78 per nm²", "Mo at the Σ3 (111)[1-10] symmetric tilt boundary of Rh (fcc), 3.2 per nm²", "Mo at the Σ3 (112)[1-10] symmetric tilt boundary of Rh (fcc), 2.83 per nm²", "Mo at the Σ5 (001) twist boundary of Rh (fcc), 2.77 per nm²", "Mo at the Σ5 (210)[001] symmetric tilt boundary of Rh (fcc), 3.1 per nm²", "Mo at the Σ5 (310)[001] symmetric tilt boundary of Rh (fcc), 4.38 per nm²", "Mo at the Σ7 (0001) twist boundary of Ru (hcp), 2.26 per nm²", "Mo at the Σ7 (21-30)[0001] symmetric tilt boundary of Ru (hcp), 3.28 per nm²", "Mo at the Σ7 (321)[-111] symmetric tilt boundary of Rh (fcc), 3.7 per nm²", "Mo at the Σ9 (114)[1-10] symmetric tilt boundary of Rh (fcc), 3.26 per nm²", "Mo at the Σ9 (221)[1-10] symmetric tilt boundary of Rh (fcc), 2.31 per nm²", "Mo in place of Al at the (101)[010] symmetric tilt boundary of CuAl2 (θ phase), 4.34 per nm²", "Mo in place of Al at the (112)[1-10] symmetric tilt boundary of CuAl2 (θ phase), 1.21 per nm²", "Mo in place of Al at the (211) twin boundary of CuAl2 (θ phase), 2.71 per nm²", "Mo in place of Al at the Σ11 (113)[1-10] symmetric tilt boundary of Al3Sc (L12), 1.81 per nm²", "Mo in place of Al at the Σ3 (111)[1-10] symmetric tilt boundary of NiAl (CsCl type), 3.52 per nm²", "Mo in place of Al at the Σ3 (111)[1-10] symmetric tilt boundary of RuAl (CsCl type), 3.24 per nm²", "Mo in place of Al at the Σ3 (112)[1-10] symmetric tilt boundary of Al3Sc (L12), 1.22 per nm²", "Mo in place of Al at the Σ3 (112)[1-10] symmetric tilt boundary of NiAl (CsCl type), 2.49 per nm²", "Mo in place of Al at the Σ3 (112)[1-10] symmetric tilt boundary of RuAl (CsCl type), 2.29 per nm²", "Mo in place of Al at the Σ5 (210)[001] symmetric tilt boundary of Al3Sc (L12), 2.68 per nm²", "Mo in place of Al at the Σ5 (210)[001] symmetric tilt boundary of RuAl (CsCl type), 2.51 per nm²", "Mo in place of Al at the Σ5 (310)[001] symmetric tilt boundary of Al3Sc (L12), 1.89 per nm²", "Mo in place of Al at the Σ5 (310)[001] symmetric tilt boundary of CuAl2 (θ phase), 2.2 per nm²", "Mo in place of Al at the Σ5 (310)[001] symmetric tilt boundary of NiAl (CsCl type), 3.86 per nm²", "Mo in place of Al at the Σ5 (310)[001] symmetric tilt boundary of RuAl (CsCl type), 3.55 per nm²", "Mo in place of Al at the Σ9 (221)[1-10] symmetric tilt boundary of NiAl (CsCl type), 4.06 per nm²", "Mo in place of Co at the Σ11 (113)[1-10] symmetric tilt boundary of CoSi2 (fluorite), 2.13 per nm²", "Mo in place of Co at the Σ5 (310)[001] symmetric tilt boundary of CoSi2 (fluorite), 1.12 per nm²", "Mo in place of Cu at the (101)[010] symmetric tilt boundary of CuAl2 (θ phase), 4.34 per nm²", "Mo in place of Cu at the (112)[1-10] symmetric tilt boundary of CuAl2 (θ phase), 1.21 per nm²", "Mo in place of Cu at the (211) twin boundary of CuAl2 (θ phase), 2.71 per nm²", "Mo in place of Cu at the Σ5 (310)[001] symmetric tilt boundary of CuAl2 (θ phase), 1.1 per nm²", "Mo in place of Ni at the (011) twin boundary of NiSi (MnP type), 3.01 per nm²", "Mo in place of Ni at the (110) twin boundary of NiSi (MnP type), 2.94 per nm²", "Mo in place of Ni at the Σ3 (111)[1-10] symmetric tilt boundary of NiAl (CsCl type), 3.52 per nm²", "Mo in place of Ni at the Σ3 (112)[1-10] symmetric tilt boundary of NiAl (CsCl type), 2.49 per nm²", "Mo in place of Ni at the Σ5 (310)[001] symmetric tilt boundary of NiAl (CsCl type), 3.86 per nm²", "Mo in place of Ni at the Σ9 (221)[1-10] symmetric tilt boundary of NiAl (CsCl type), 4.06 per nm²", "Mo in place of Ru at the Σ3 (111)[1-10] symmetric tilt boundary of RuAl (CsCl type), 3.24 per nm²", "Mo in place of Ru at the Σ3 (112)[1-10] symmetric tilt boundary of RuAl (CsCl type), 2.29 per nm²", "Mo in place of Ru at the Σ5 (310)[001] symmetric tilt boundary of RuAl (CsCl type), 3.55 per nm²", "Mo in place of Sc at the Σ11 (113)[1-10] symmetric tilt boundary of Al3Sc (L12), 1.81 per nm²", "Mo in place of Sc at the Σ5 (210)[001] symmetric tilt boundary of Al3Sc (L12), 2.68 per nm²", "Mo in place of Sc at the Σ5 (310)[001] symmetric tilt boundary of Al3Sc (L12), 1.89 per nm²", "Mo in place of Si at the (011) twin boundary of NiSi (MnP type), 3.01 per nm²", "Mo in place of Si at the (011) twin boundary of TiSi2 (C54), 3.53 per nm²", "Mo in place of Si at the (101) twin boundary of NiSi (MnP type), 1.98 per nm²", "Mo in place of Si at the (110) twin boundary of NiSi (MnP type), 2.94 per nm²", "Mo in place of Si at the (112)[1-10] symmetric tilt boundary of MoSi2 (C11b), 1.22 per nm²", "Mo in place of Si at the (113) twin boundary of TiSi2 (C54), 2.79 per nm²", "Mo in place of Si at the (131) twin boundary of TiSi2 (C54), 2.74 per nm²", "Mo in place of Si at the Σ11 (113)[1-10] symmetric tilt boundary of CoSi2 (fluorite), 2.13 per nm²", "Mo in place of Si at the Σ5 (310)[001] symmetric tilt boundary of CoSi2 (fluorite), 1.12 per nm²", "Mo in place of Ti at the (011) twin boundary of TiSi2 (C54), 3.53 per nm²", "Mo in place of Ti at the (113) twin boundary of TiSi2 (C54), 2.79 per nm²", "Mo in place of Ti at the (131) twin boundary of TiSi2 (C54), 2.74 per nm²"], "about": "Landauer transmission from plane-wave DFT, in r²SCAN, PBEsol and LAK (the meta-GGA of Lebeda, Aschebrock and Kümmel), across one flat, ordered boundary that r²SCAN relaxed from potentials' proposals. The resistance leaves out the perfect crystals' ballistic one. We found no usable measurement of what a known amount of an impurity adds to a boundary's resistance. On elemental metals' clean boundaries this method missed its lab check, as in earlier studies, since real polycrystals resisted up to several times as much. The guests are an ordered array, relaxed from the lowest site that a dilute search found."}, {"for": ["Mo at the Σ11 (113)[1-10] symmetric tilt boundary of Ir (fcc), 2.72 per nm²", "Mo at the Σ3 (111)[1-10] symmetric tilt boundary of Ir (fcc), 3.12 per nm²", "Mo at the Σ3 (111)[1-10] symmetric tilt boundary of W (bcc), 2.87 per nm²", "Mo at the Σ3 (112)[1-10] symmetric tilt boundary of Ir (fcc), 2.76 per nm²", "Mo at the Σ3 (112)[1-10] symmetric tilt boundary of W (bcc), 2.71 per nm²", "Mo at the Σ5 (001) twist boundary of Ir (fcc), 2.71 per nm²", "Mo at the Σ5 (210)[001] symmetric tilt boundary of Ir (fcc), 3.03 per nm²", "Mo at the Σ5 (210)[001] symmetric tilt boundary of W (bcc), 1.11 per nm²", "Mo at the Σ5 (310)[001] symmetric tilt boundary of Ir (fcc), 4.28 per nm²", "Mo at the Σ5 (310)[001] symmetric tilt boundary of W (bcc), 3.15 per nm²", "Mo at the Σ7 (321)[-111] symmetric tilt boundary of Ir (fcc), 3.62 per nm²", "Mo at the Σ9 (114)[1-10] symmetric tilt boundary of Ir (fcc), 3.19 per nm²", "Mo at the Σ9 (114)[1-10] symmetric tilt boundary of W (bcc), 2.35 per nm²", "Mo at the Σ9 (221)[1-10] symmetric tilt boundary of Ir (fcc), 2.25 per nm²"], "about": "Landauer transmission from plane-wave DFT, in r²SCAN, PBEsol, LAK (the meta-GGA of Lebeda, Aschebrock and Kümmel) and PBEsol+SOC (with spin–orbit coupling), across one flat, ordered boundary that r²SCAN relaxed from potentials' proposals. The resistance leaves out the perfect crystals' ballistic one. We found no usable measurement of what a known amount of an impurity adds to a boundary's resistance. On elemental metals' clean boundaries this method missed its lab check, as in earlier studies, since real polycrystals resisted up to several times as much. The guests are an ordered array, relaxed from the lowest site that a dilute search found."}], "members": [{"member": "Mo at the Σ11 (113)[1-10] symmetric tilt boundary of Cu (fcc), 3.14 per nm²", "r²SCAN": 0.801, "PBEsol": 0.895, "LDA": 0.893}, {"member": "Mo at the Σ27 (115)[1-10] symmetric tilt boundary of Cu (fcc), 3.01 per nm²", "note": "The clean boundary has 0.121 fΩ m² in r²SCAN. The bicrystal in which it was searched was distorted even in its grains' middles, so thicker grains may have another form. In r²SCAN and PBEsol and LAK this cell or the clean one lacks the second, refined self-consistent run, so their difference is less sure.", "r²SCAN": 0.396, "PBEsol": 0.4, "LAK": 0.389}, {"member": "Mo at the Σ3 (111)[1-10] symmetric tilt boundary of Cu (fcc), 3.01 per nm²", "note": "The clean boundary has 0.0251 fΩ m² in r²SCAN. In r²SCAN the guest hardly binds to this boundary, if at all, so it wouldn't gather there. Its site lies 2.1 Å from the plane. In r²SCAN and PBEsol and LAK this cell or the clean one lacks the second, refined self-consistent run, so their difference is less sure.", "r²SCAN": 0.889, "PBEsol": 0.896, "LAK": 0.881}, {"member": "Mo at the Σ3 (112)[1-10] symmetric tilt boundary of Cu (fcc), 3.19 per nm²", "r²SCAN": 0.949, "PBEsol": 0.998, "LDA": 0.999}, {"member": "Mo at the Σ5 (210)[001] symmetric tilt boundary of Cu (fcc), 3.5 per nm²", "r²SCAN": 0.596, "PBEsol": 0.631, "LDA": 0.629}, {"member": "Mo at the Σ5 (310)[001] symmetric tilt boundary of Cu (fcc), 2.47 per nm²", "r²SCAN": 0.454, "PBEsol": 0.496, "LDA": 0.501}, {"member": "Mo at the Σ9 (221)[1-10] symmetric tilt boundary of Cu (fcc), 2.61 per nm²", "r²SCAN": 0.718, "PBEsol": 0.757, "LDA": 0.76}, {"member": "Mo at the (10-11)[1-210] symmetric tilt boundary of Ru (hcp), 2.53 per nm²", "note": "The clean boundary has 0.284 fΩ m² in r²SCAN. In r²SCAN and PBEsol and LAK this cell or the clean one lacks the second, refined self-consistent run, so their difference is less sure.", "r²SCAN": 0.059, "PBEsol": 0.055, "LAK": 0.063}, {"member": "Mo at the (10-12)[1-210] symmetric tilt boundary of Ru (hcp), 2.92 per nm²", "note": "The clean boundary has 0.544 fΩ m² in r²SCAN. In r²SCAN and PBEsol and LAK this cell or the clean one lacks the second, refined self-consistent run, so their difference is less sure. In the transmission's longer slab r²SCAN leaves a force of 0.13 eV/Å on a relaxed atom.", "r²SCAN": -0.006, "PBEsol": -0.007, "LAK": -0.006}, {"member": "Mo at the (10-13)[1-210] symmetric tilt boundary of Ru (hcp), 2.25 per nm²", "note": "The clean boundary has 0.319 fΩ m² in r²SCAN. In r²SCAN and PBEsol and LAK this cell or the clean one lacks the second, refined self-consistent run, so their difference is less sure. In the transmission's longer slab r²SCAN leaves a force of 0.14 eV/Å on a relaxed atom.", "r²SCAN": 0.049, "PBEsol": 0.048, "LAK": 0.052}, {"member": "Mo at the (11-21)[1-100] symmetric tilt boundary of Ru (hcp), 2.39 per nm²", "note": "The clean boundary has 0.396 fΩ m² in r²SCAN. In r²SCAN and PBEsol and LAK this cell or the clean one lacks the second, refined self-consistent run, so their difference is less sure.", "r²SCAN": 0.045, "PBEsol": 0.042, "LAK": 0.048}, {"member": "Mo at the (11-22)[1-100] symmetric tilt boundary of Ru (hcp), 4.23 per nm²", "note": "The clean boundary has 0.392 fΩ m² in r²SCAN. In r²SCAN and PBEsol and LAK this cell or the clean one lacks the second, refined self-consistent run, so their difference is less sure.", "r²SCAN": 0.116, "PBEsol": 0.111, "LAK": 0.123}, {"member": "Mo at the (11-23)[1-100] symmetric tilt boundary of Ru (hcp), 3.63 per nm²", "note": "The clean boundary has 0.649 fΩ m² in r²SCAN. In r²SCAN and PBEsol and LAK this cell or the clean one lacks the second, refined self-consistent run, so their difference is less sure. In the transmission's longer slab r²SCAN leaves a force of 0.12 eV/Å on a relaxed atom.", "r²SCAN": 0.013, "PBEsol": 0.013, "LAK": 0.013}, {"member": "Mo at the (11-24)[1-100] symmetric tilt boundary of Ru (hcp), 3.1 per nm²", "note": "The clean boundary has 0.743 fΩ m² in r²SCAN. In r²SCAN and PBEsol and LAK this cell or the clean one lacks the second, refined self-consistent run, so their difference is less sure. In the transmission's longer slab r²SCAN leaves a force of 0.18 eV/Å on a relaxed atom.", "r²SCAN": 0.004, "PBEsol": 0.0, "LAK": 0.01}, {"member": "Mo at the (20-21)[1-210] symmetric tilt boundary of Ru (hcp), 4.18 per nm²", "note": "The clean boundary has 0.466 fΩ m² in r²SCAN. In r²SCAN and PBEsol and LAK this cell or the clean one lacks the second, refined self-consistent run, so their difference is less sure. In the transmission's longer slab r²SCAN leaves a force of 0.17 eV/Å on a relaxed atom.", "r²SCAN": 0.098, "PBEsol": 0.102, "LAK": 0.096}, {"member": "Mo at the (21-31) twin boundary of Ru (hcp), 3.21 per nm²", "note": "The clean boundary has 0.767 fΩ m² in r²SCAN. In r²SCAN and PBEsol and LAK this cell or the clean one lacks the second, refined self-consistent run, so their difference is less sure.", "r²SCAN": 0.066, "PBEsol": 0.061, "LAK": 0.07}, {"member": "Mo at the Σ11 (113)[1-10] symmetric tilt boundary of Ir (fcc), 2.72 per nm²", "note": "The clean boundary has 0.284 fΩ m² in r²SCAN. In r²SCAN the guest hardly binds to this boundary, if at all, so it wouldn't gather there. Its site lies 2.3 Å from the plane. In r²SCAN and PBEsol and LAK and PBEsol+SOC this cell or the clean one lacks the second, refined self-consistent run, so their difference is less sure.", "r²SCAN": 0.117, "PBEsol": 0.11, "LAK": 0.125, "PBEsol+SOC": 0.117}, {"member": "Mo at the Σ11 (113)[1-10] symmetric tilt boundary of Rh (fcc), 2.78 per nm²", "note": "The clean boundary has 0.194 fΩ m² in r²SCAN. In r²SCAN the guest hardly binds to this boundary, if at all, so it wouldn't gather there. Its site lies 1.3 Å from the plane. In r²SCAN and PBEsol and LAK this cell or the clean one lacks the second, refined self-consistent run, so their difference is less sure.", "r²SCAN": 0.092, "PBEsol": 0.089, "LAK": 0.094}, {"member": "Mo at the Σ3 (111)[1-10] symmetric tilt boundary of Ir (fcc), 3.12 per nm²", "note": "The clean boundary has 0.0979 fΩ m² in r²SCAN. In r²SCAN and PBEsol and LAK and PBEsol+SOC this cell or the clean one lacks the second, refined self-consistent run, so their difference is less sure.", "r²SCAN": 0.173, "PBEsol": 0.163, "LAK": 0.185, "PBEsol+SOC": 0.17}, {"member": "Mo at the Σ3 (111)[1-10] symmetric tilt boundary of Rh (fcc), 3.2 per nm²", "note": "The clean boundary has 0.0737 fΩ m² in r²SCAN. In r²SCAN and PBEsol and LAK this cell or the clean one lacks the second, refined self-consistent run, so their difference is less sure.", "r²SCAN": 0.135, "PBEsol": 0.132, "LAK": 0.14}, {"member": "Mo at the Σ3 (111)[1-10] symmetric tilt boundary of W (bcc), 2.87 per nm²", "note": "The clean boundary has 1.47 fΩ m² in r²SCAN. In r²SCAN and PBEsol and LAK and PBEsol+SOC this cell or the clean one lacks the second, refined self-consistent run, so their difference is less sure.", "r²SCAN": 0.0, "PBEsol": 0.0, "LAK": 0.01, "PBEsol+SOC": 0.03}, {"member": "Mo at the Σ3 (112)[1-10] symmetric tilt boundary of Ir (fcc), 2.76 per nm²", "note": "The clean boundary has 0.575 fΩ m² in r²SCAN. In r²SCAN and PBEsol and LAK and PBEsol+SOC this cell or the clean one lacks the second, refined self-consistent run, so their difference is less sure. In the transmission's longer slab r²SCAN leaves a force of 0.13 eV/Å on a relaxed atom.", "r²SCAN": 0.096, "PBEsol": 0.094, "LAK": 0.099, "PBEsol+SOC": 0.112}, {"member": "Mo at the Σ3 (112)[1-10] symmetric tilt boundary of Rh (fcc), 2.83 per nm²", "note": "The clean boundary has 0.368 fΩ m² in r²SCAN. In r²SCAN and PBEsol and LAK this cell or the clean one lacks the second, refined self-consistent run, so their difference is less sure. In the transmission's longer slab r²SCAN leaves a force of 0.11 eV/Å on a relaxed atom.", "r²SCAN": 0.085, "PBEsol": 0.082, "LAK": 0.088}, {"member": "Mo at the Σ3 (112)[1-10] symmetric tilt boundary of W (bcc), 2.71 per nm²", "note": "The clean boundary has 0.995 fΩ m² in r²SCAN. In r²SCAN and PBEsol and LAK and PBEsol+SOC this cell or the clean one lacks the second, refined self-consistent run, so their difference is less sure.", "r²SCAN": -0.005, "PBEsol": -0.003, "LAK": 0.0, "PBEsol+SOC": -0.02}, {"member": "Mo at the Σ5 (001) twist boundary of Ir (fcc), 2.71 per nm²", "note": "The clean boundary has 0.604 fΩ m² in r²SCAN. In r²SCAN and PBEsol and LAK and PBEsol+SOC this cell or the clean one lacks the second, refined self-consistent run, so their difference is less sure.", "r²SCAN": 0.122, "PBEsol": 0.117, "LAK": 0.128, "PBEsol+SOC": 0.115}, {"member": "Mo at the Σ5 (001) twist boundary of Rh (fcc), 2.77 per nm²", "note": "The clean boundary has 0.398 fΩ m² in r²SCAN. From its start at the searched site the grains slid by 0.5 Å, and neighbours' distances changed by up to 0.5 Å. So the boundary has changed its form, and the added resistance includes that. In r²SCAN and PBEsol and LAK this cell or the clean one lacks the second, refined self-consistent run, so their difference is less sure.", "r²SCAN": 0.086, "PBEsol": 0.084, "LAK": 0.085}, {"member": "Mo at the Σ5 (210)[001] symmetric tilt boundary of Ir (fcc), 3.03 per nm²", "note": "The clean boundary has 0.456 fΩ m² in r²SCAN. In r²SCAN and PBEsol and LAK and PBEsol+SOC this cell or the clean one lacks the second, refined self-consistent run, so their difference is less sure.", "r²SCAN": 0.198, "PBEsol": 0.189, "LAK": 0.208, "PBEsol+SOC": 0.189}, {"member": "Mo at the Σ5 (210)[001] symmetric tilt boundary of Rh (fcc), 3.1 per nm²", "note": "The clean boundary has 0.309 fΩ m² in r²SCAN. In r²SCAN and PBEsol and LAK this cell or the clean one lacks the second, refined self-consistent run, so their difference is less sure. In the transmission's longer slab r²SCAN leaves a force of 0.12 eV/Å on a relaxed atom.", "r²SCAN": 0.134, "PBEsol": 0.131, "LAK": 0.135}, {"member": "Mo at the Σ5 (210)[001] symmetric tilt boundary of W (bcc), 1.11 per nm²", "note": "The clean boundary has 1.42 fΩ m² in r²SCAN. In r²SCAN and PBEsol and LAK and PBEsol+SOC this cell or the clean one lacks the second, refined self-consistent run, so their difference is less sure. In the transmission's longer slab r²SCAN leaves a force of 0.14 eV/Å on a relaxed atom.", "r²SCAN": 0.0, "PBEsol": 0.0, "LAK": 0.03, "PBEsol+SOC": 0.0}, {"member": "Mo at the Σ5 (310)[001] symmetric tilt boundary of Ir (fcc), 4.28 per nm²", "note": "The clean boundary has 0.789 fΩ m² in r²SCAN. In r²SCAN and PBEsol and LAK and PBEsol+SOC this cell or the clean one lacks the second, refined self-consistent run, so their difference is less sure. In the transmission's longer slab r²SCAN leaves a force of 0.10 eV/Å on a relaxed atom.", "r²SCAN": 0.172, "PBEsol": 0.165, "LAK": 0.177, "PBEsol+SOC": 0.17}, {"member": "Mo at the Σ5 (310)[001] symmetric tilt boundary of Rh (fcc), 4.38 per nm²", "note": "The clean boundary has 0.525 fΩ m² in r²SCAN. In r²SCAN and PBEsol and LAK this cell or the clean one lacks the second, refined self-consistent run, so their difference is less sure. In the transmission's longer slab r²SCAN leaves a force of 0.12 eV/Å on a relaxed atom.", "r²SCAN": 0.13, "PBEsol": 0.127, "LAK": 0.131}, {"member": "Mo at the Σ5 (310)[001] symmetric tilt boundary of W (bcc), 3.15 per nm²", "note": "The clean boundary has 1.13 fΩ m² in r²SCAN. In r²SCAN and PBEsol and LAK and PBEsol+SOC this cell or the clean one lacks the second, refined self-consistent run, so their difference is less sure.", "r²SCAN": -0.05, "PBEsol": -0.04, "LAK": -0.05, "PBEsol+SOC": -0.06}, {"member": "Mo at the Σ7 (0001) twist boundary of Ru (hcp), 2.26 per nm²", "note": "The clean boundary has 0.627 fΩ m² in r²SCAN. In r²SCAN and PBEsol and LAK this cell or the clean one lacks the second, refined self-consistent run, so their difference is less sure.", "r²SCAN": 0.041, "PBEsol": 0.038, "LAK": 0.044}, {"member": "Mo at the Σ7 (21-30)[0001] symmetric tilt boundary of Ru (hcp), 3.28 per nm²", "note": "The clean boundary has 0.576 fΩ m² in r²SCAN. In r²SCAN and PBEsol and LAK this cell or the clean one lacks the second, refined self-consistent run, so their difference is less sure.", "r²SCAN": 0.104, "PBEsol": 0.097, "LAK": 0.114}, {"member": "Mo at the Σ7 (321)[-111] symmetric tilt boundary of Ir (fcc), 3.62 per nm²", "note": "The clean boundary has 0.755 fΩ m² in r²SCAN. In r²SCAN the guest hardly binds to this boundary, if at all, so it wouldn't gather there. Its site lies 2.9 Å from the plane, inside a grain. In r²SCAN and PBEsol and LAK and PBEsol+SOC this cell or the clean one lacks the second, refined self-consistent run, so their difference is less sure.", "r²SCAN": 0.181, "PBEsol": 0.177, "LAK": 0.186, "PBEsol+SOC": 0.195}, {"member": "Mo at the Σ7 (321)[-111] symmetric tilt boundary of Rh (fcc), 3.7 per nm²", "note": "The clean boundary has 0.503 fΩ m² in r²SCAN. In r²SCAN the guest hardly binds to this boundary, if at all, so it wouldn't gather there. Its site lies 2.9 Å from the plane, inside a grain. In r²SCAN and PBEsol and LAK this cell or the clean one lacks the second, refined self-consistent run, so their difference is less sure.", "r²SCAN": 0.155, "PBEsol": 0.157, "LAK": 0.153}, {"member": "Mo at the Σ9 (114)[1-10] symmetric tilt boundary of Ir (fcc), 3.19 per nm²", "note": "The clean boundary has 0.55 fΩ m² in r²SCAN. Few or none of the search's random starts led straight to this form, so a lower one may well exist. In r²SCAN and PBEsol and LAK and PBEsol+SOC this cell or the clean one lacks the second, refined self-consistent run, so their difference is less sure.", "r²SCAN": 0.148, "PBEsol": 0.148, "LAK": 0.154, "PBEsol+SOC": 0.146}, {"member": "Mo at the Σ9 (114)[1-10] symmetric tilt boundary of Rh (fcc), 3.26 per nm²", "note": "The clean boundary has 0.41 fΩ m² in r²SCAN. In r²SCAN and PBEsol and LAK this cell or the clean one lacks the second, refined self-consistent run, so their difference is less sure.", "r²SCAN": 0.074, "PBEsol": 0.075, "LAK": 0.075}, {"member": "Mo at the Σ9 (114)[1-10] symmetric tilt boundary of W (bcc), 2.35 per nm²", "note": "The clean boundary has 1.32 fΩ m² in r²SCAN. In r²SCAN and PBEsol and LAK and PBEsol+SOC this cell or the clean one lacks the second, refined self-consistent run, so their difference is less sure. In the transmission's longer slab r²SCAN leaves a force of 0.11 eV/Å on a relaxed atom.", "r²SCAN": 0.0, "PBEsol": 0.01, "LAK": 0.0, "PBEsol+SOC": -0.03}, {"member": "Mo at the Σ9 (221)[1-10] symmetric tilt boundary of Ir (fcc), 2.25 per nm²", "note": "The clean boundary has 0.634 fΩ m² in r²SCAN. In r²SCAN and PBEsol and LAK and PBEsol+SOC this cell or the clean one lacks the second, refined self-consistent run, so their difference is less sure.", "r²SCAN": 0.112, "PBEsol": 0.107, "LAK": 0.119, "PBEsol+SOC": 0.1}, {"member": "Mo at the Σ9 (221)[1-10] symmetric tilt boundary of Rh (fcc), 2.31 per nm²", "note": "The clean boundary has 0.404 fΩ m² in r²SCAN. In r²SCAN and PBEsol and LAK this cell or the clean one lacks the second, refined self-consistent run, so their difference is less sure.", "r²SCAN": 0.099, "PBEsol": 0.096, "LAK": 0.1}, {"member": "Mo in place of Al at the (101)[010] symmetric tilt boundary of CuAl2 (θ phase), 4.34 per nm²", "note": "The clean boundary has 0.669 fΩ m² in r²SCAN. From its start at the searched site the grains slid by 0.4 Å, and neighbours' distances changed by up to 0.5 Å. So the boundary has changed its form, and the added resistance includes that. In r²SCAN and PBEsol and LAK this cell or the clean one lacks the second, refined self-consistent run, so their difference is less sure.", "r²SCAN": 1.17, "PBEsol": 1.12, "LAK": 1.2}, {"member": "Mo in place of Al at the (112)[1-10] symmetric tilt boundary of CuAl2 (θ phase), 1.21 per nm²", "note": "The clean boundary has 0.588 fΩ m² in r²SCAN. Its disturbed atoms lie in separate layers, or spread over more than 9 Å, so it may include a fault beside the named boundary, and its values are those of the whole. Few or none of the search's random starts led straight to this form, so a lower one may well exist. In r²SCAN and PBEsol and LAK this cell or the clean one lacks the second, refined self-consistent run, so their difference is less sure. In the transmission's longer slab r²SCAN leaves a force of 0.12 eV/Å on a relaxed atom.", "r²SCAN": 0.311, "PBEsol": 0.298, "LAK": 0.318}, {"member": "Mo in place of Al at the (211) twin boundary of CuAl2 (θ phase), 2.71 per nm²", "note": "The clean boundary has 0.914 fΩ m² in r²SCAN. Its disturbed atoms lie in separate layers, or spread over more than 9 Å, so it may include a fault beside the named boundary, and its values are those of the whole. In r²SCAN and PBEsol and LAK this cell or the clean one lacks the second, refined self-consistent run, so their difference is less sure.", "r²SCAN": 0.37, "PBEsol": 0.356, "LAK": 0.356}, {"member": "Mo in place of Al at the Σ11 (113)[1-10] symmetric tilt boundary of Al3Sc (L12), 1.81 per nm²", "note": "The clean boundary has 1.74 fΩ m² in r²SCAN. In r²SCAN and PBEsol and LAK this cell or the clean one lacks the second, refined self-consistent run, so their difference is less sure.", "r²SCAN": -0.1, "PBEsol": -0.11, "LAK": -0.09}, {"member": "Mo in place of Al at the Σ3 (111)[1-10] symmetric tilt boundary of NiAl (CsCl type), 3.52 per nm²", "note": "The clean boundary has 0.7 fΩ m² in r²SCAN. In r²SCAN and PBEsol and LAK this cell or the clean one lacks the second, refined self-consistent run, so their difference is less sure.", "r²SCAN": 0.402, "PBEsol": 0.402, "LAK": 0.422}, {"member": "Mo in place of Al at the Σ3 (111)[1-10] symmetric tilt boundary of RuAl (CsCl type), 3.24 per nm²", "note": "The clean boundary has 1.5 fΩ m² in r²SCAN. In r²SCAN the guest hardly binds to this boundary, if at all, so it wouldn't gather there. Its site lies 2.0 Å from the plane. The methods differ by more than twofold on what the guest adds, so its size is unsettled. In r²SCAN and PBEsol and LAK this cell or the clean one lacks the second, refined self-consistent run, so their difference is less sure.", "r²SCAN": 0.04, "PBEsol": -0.02, "LAK": 0.1}, {"member": "Mo in place of Al at the Σ3 (112)[1-10] symmetric tilt boundary of Al3Sc (L12), 1.22 per nm²", "note": "The clean boundary has 1.78 fΩ m² in r²SCAN. In r²SCAN and PBEsol and LAK this cell or the clean one lacks the second, refined self-consistent run, so their difference is less sure. In the transmission's longer slab r²SCAN leaves a force of 0.10 eV/Å on a relaxed atom.", "r²SCAN": 0.04, "PBEsol": 0.06, "LAK": 0.05}, {"member": "Mo in place of Al at the Σ3 (112)[1-10] symmetric tilt boundary of NiAl (CsCl type), 2.49 per nm²", "note": "The clean boundary has 0.291 fΩ m² in r²SCAN. In r²SCAN and PBEsol and LAK this cell or the clean one lacks the second, refined self-consistent run, so their difference is less sure.", "r²SCAN": 0.542, "PBEsol": 0.568, "LAK": 0.508}, {"member": "Mo in place of Al at the Σ3 (112)[1-10] symmetric tilt boundary of RuAl (CsCl type), 2.29 per nm²", "note": "The clean boundary has 0.655 fΩ m² in r²SCAN. In r²SCAN and PBEsol and LAK this cell or the clean one lacks the second, refined self-consistent run, so their difference is less sure.", "r²SCAN": 0.165, "PBEsol": 0.168, "LAK": 0.158}, {"member": "Mo in place of Al at the Σ5 (210)[001] symmetric tilt boundary of Al3Sc (L12), 2.68 per nm²", "note": "The clean boundary has 1.54 fΩ m² in r²SCAN. In r²SCAN and PBEsol and LAK this cell or the clean one lacks the second, refined self-consistent run, so their difference is less sure.", "r²SCAN": 1.23, "PBEsol": 1.22, "LAK": 1.24}, {"member": "Mo in place of Al at the Σ5 (210)[001] symmetric tilt boundary of RuAl (CsCl type), 2.51 per nm²", "note": "The clean boundary has 1.81 fΩ m² in r²SCAN. In r²SCAN the guest hardly binds to this boundary, if at all, so it wouldn't gather there. Its site lies 2.0 Å from the plane. In r²SCAN and PBEsol and LAK this cell or the clean one lacks the second, refined self-consistent run, so their difference is less sure. In the transmission's longer slab r²SCAN leaves a force of 0.16 eV/Å on a relaxed atom.", "r²SCAN": 0.42, "PBEsol": 0.34, "LAK": 0.53}, {"member": "Mo in place of Al at the Σ5 (310)[001] symmetric tilt boundary of Al3Sc (L12), 1.89 per nm²", "note": "The clean boundary has 1.79 fΩ m² in r²SCAN. In r²SCAN and PBEsol and LAK this cell or the clean one lacks the second, refined self-consistent run, so their difference is less sure.", "r²SCAN": -0.02, "PBEsol": -0.03, "LAK": -0.01}, {"member": "Mo in place of Al at the Σ5 (310)[001] symmetric tilt boundary of CuAl2 (θ phase), 2.2 per nm²", "note": "The clean boundary has 0.502 fΩ m² in r²SCAN. Its disturbed atoms lie in separate layers, or spread over more than 9 Å, so it may include a fault beside the named boundary, and its values are those of the whole. In r²SCAN and PBEsol and LAK this cell or the clean one lacks the second, refined self-consistent run, so their difference is less sure.", "r²SCAN": 0.501, "PBEsol": 0.498, "LAK": 0.497}, {"member": "Mo in place of Al at the Σ5 (310)[001] symmetric tilt boundary of NiAl (CsCl type), 3.86 per nm²", "note": "The clean boundary has 0.575 fΩ m² in r²SCAN. In r²SCAN and PBEsol and LAK this cell or the clean one lacks the second, refined self-consistent run, so their difference is less sure.", "r²SCAN": 0.492, "PBEsol": 0.491, "LAK": 0.511}, {"member": "Mo in place of Al at the Σ5 (310)[001] symmetric tilt boundary of RuAl (CsCl type), 3.55 per nm²", "note": "The clean boundary has 2.39 fΩ m² in r²SCAN. In r²SCAN the guest hardly binds to this boundary, if at all, so it wouldn't gather there. Its site lies 3.3 Å from the plane, inside a grain. In r²SCAN and PBEsol and LAK this cell or the clean one lacks the second, refined self-consistent run, so their difference is less sure. In the transmission's longer slab r²SCAN leaves a force of 0.11 eV/Å on a relaxed atom.", "r²SCAN": 0.15, "PBEsol": 0.18, "LAK": 0.13}, {"member": "Mo in place of Al at the Σ9 (221)[1-10] symmetric tilt boundary of NiAl (CsCl type), 4.06 per nm²", "note": "The clean boundary has 1.11 fΩ m² in r²SCAN. Few or none of the search's random starts led straight to this form, so a lower one may well exist. In r²SCAN and PBEsol and LAK this cell or the clean one lacks the second, refined self-consistent run, so their difference is less sure.", "r²SCAN": 0.54, "PBEsol": 0.57, "LAK": 0.47}, {"member": "Mo in place of Co at the Σ11 (113)[1-10] symmetric tilt boundary of CoSi2 (fluorite), 2.13 per nm²", "note": "The clean boundary has 1.99 fΩ m² in r²SCAN. In r²SCAN and PBEsol and LAK this cell or the clean one lacks the second, refined self-consistent run, so their difference is less sure.", "r²SCAN": -0.08, "PBEsol": -0.1, "LAK": -0.01}, {"member": "Mo in place of Co at the Σ5 (310)[001] symmetric tilt boundary of CoSi2 (fluorite), 1.12 per nm²", "note": "The clean boundary has 2.35 fΩ m² in r²SCAN. Few or none of the search's random starts led straight to this form, so a lower one may well exist. The dilute search set a lower form aside, since the host changed in it or the guest left. In r²SCAN and PBEsol and LAK this cell or the clean one lacks the second, refined self-consistent run, so their difference is less sure.", "r²SCAN": 0.26, "PBEsol": 0.21, "LAK": 0.3}, {"member": "Mo in place of Cu at the (101)[010] symmetric tilt boundary of CuAl2 (θ phase), 4.34 per nm²", "note": "The clean boundary has 0.669 fΩ m² in r²SCAN. From its start at the searched site the grains slid by 0.5 Å, and neighbours' distances changed by up to 1.2 Å. So the boundary has changed its form, and the added resistance includes that. In r²SCAN and PBEsol and LAK this cell or the clean one lacks the second, refined self-consistent run, so their difference is less sure.", "r²SCAN": 2.02, "PBEsol": 1.91, "LAK": 2.04}, {"member": "Mo in place of Cu at the (112)[1-10] symmetric tilt boundary of CuAl2 (θ phase), 1.21 per nm²", "note": "The clean boundary has 0.588 fΩ m² in r²SCAN. Its disturbed atoms lie in separate layers, or spread over more than 9 Å, so it may include a fault beside the named boundary, and its values are those of the whole. Few or none of the search's random starts led straight to this form, so a lower one may well exist. In r²SCAN and PBEsol and LAK this cell or the clean one lacks the second, refined self-consistent run, so their difference is less sure.", "r²SCAN": 0.322, "PBEsol": 0.325, "LAK": 0.323}, {"member": "Mo in place of Cu at the (211) twin boundary of CuAl2 (θ phase), 2.71 per nm²", "note": "The clean boundary has 0.914 fΩ m² in r²SCAN. Its disturbed atoms lie in separate layers, or spread over more than 9 Å, so it may include a fault beside the named boundary, and its values are those of the whole. In r²SCAN and PBEsol and LAK this cell or the clean one lacks the second, refined self-consistent run, so their difference is less sure.", "r²SCAN": 0.277, "PBEsol": 0.251, "LAK": 0.275}, {"member": "Mo in place of Cu at the Σ5 (310)[001] symmetric tilt boundary of CuAl2 (θ phase), 1.1 per nm²", "note": "The clean boundary has 0.502 fΩ m² in r²SCAN. Its disturbed atoms lie in separate layers, or spread over more than 9 Å, so it may include a fault beside the named boundary, and its values are those of the whole. The dilute search set a lower form aside, since the host changed in it or the guest left. In r²SCAN and PBEsol and LAK this cell or the clean one lacks the second, refined self-consistent run, so their difference is less sure.", "r²SCAN": 0.321, "PBEsol": 0.317, "LAK": 0.327}, {"member": "Mo in place of Ni at the (011) twin boundary of NiSi (MnP type), 3.01 per nm²", "note": "The clean boundary has 1.84 fΩ m² in r²SCAN. In r²SCAN and PBEsol and LAK this cell or the clean one lacks the second, refined self-consistent run, so their difference is less sure.", "r²SCAN": 0.52, "PBEsol": 0.55, "LAK": 0.49}, {"member": "Mo in place of Ni at the (101) twin boundary of NiSi (MnP type), 1.98 per nm²", "r²SCAN": 0.57, "PBEsol": 0.5, "LDA": 0.5}, {"member": "Mo in place of Ni at the (110) twin boundary of NiSi (MnP type), 2.94 per nm²", "note": "The clean boundary has 1.17 fΩ m² in r²SCAN. In r²SCAN and PBEsol and LAK this cell or the clean one lacks the second, refined self-consistent run, so their difference is less sure.", "r²SCAN": 0.76, "PBEsol": 0.75, "LAK": 0.77}, {"member": "Mo in place of Ni at the Σ3 (111)[1-10] symmetric tilt boundary of NiAl (CsCl type), 3.52 per nm²", "note": "The clean boundary has 0.7 fΩ m² in r²SCAN. In r²SCAN and PBEsol and LAK this cell or the clean one lacks the second, refined self-consistent run, so their difference is less sure.", "r²SCAN": 0.408, "PBEsol": 0.383, "LAK": 0.425}, {"member": "Mo in place of Ni at the Σ3 (112)[1-10] symmetric tilt boundary of NiAl (CsCl type), 2.49 per nm²", "note": "The clean boundary has 0.291 fΩ m² in r²SCAN. In r²SCAN and PBEsol and LAK this cell or the clean one lacks the second, refined self-consistent run, so their difference is less sure.", "r²SCAN": 0.441, "PBEsol": 0.432, "LAK": 0.453}, {"member": "Mo in place of Ni at the Σ5 (310)[001] symmetric tilt boundary of NiAl (CsCl type), 3.86 per nm²", "note": "The clean boundary has 0.575 fΩ m² in r²SCAN. In r²SCAN and PBEsol and LAK this cell or the clean one lacks the second, refined self-consistent run, so their difference is less sure.", "r²SCAN": 0.241, "PBEsol": 0.24, "LAK": 0.25}, {"member": "Mo in place of Ni at the Σ9 (221)[1-10] symmetric tilt boundary of NiAl (CsCl type), 4.06 per nm²", "note": "The clean boundary has 1.11 fΩ m² in r²SCAN. Few or none of the search's random starts led straight to this form, so a lower one may well exist. In r²SCAN and PBEsol and LAK this cell or the clean one lacks the second, refined self-consistent run, so their difference is less sure.", "r²SCAN": 0.28, "PBEsol": 0.27, "LAK": 0.26}, {"member": "Mo in place of Ru at the Σ3 (111)[1-10] symmetric tilt boundary of RuAl (CsCl type), 3.24 per nm²", "note": "The clean boundary has 1.5 fΩ m² in r²SCAN. In r²SCAN and PBEsol and LAK this cell or the clean one lacks the second, refined self-consistent run, so their difference is less sure.", "r²SCAN": 0.77, "PBEsol": 0.62, "LAK": 0.9}, {"member": "Mo in place of Ru at the Σ3 (112)[1-10] symmetric tilt boundary of RuAl (CsCl type), 2.29 per nm²", "note": "The clean boundary has 0.655 fΩ m² in r²SCAN. In r²SCAN and PBEsol and LAK this cell or the clean one lacks the second, refined self-consistent run, so their difference is less sure.", "r²SCAN": 0.322, "PBEsol": 0.321, "LAK": 0.319}, {"member": "Mo in place of Ru at the Σ5 (310)[001] symmetric tilt boundary of RuAl (CsCl type), 3.55 per nm²", "note": "The clean boundary has 2.39 fΩ m² in r²SCAN. In r²SCAN and PBEsol and LAK this cell or the clean one lacks the second, refined self-consistent run, so their difference is less sure. In the transmission's longer slab r²SCAN leaves a force of 0.11 eV/Å on a relaxed atom.", "r²SCAN": 0.47, "PBEsol": 0.42, "LAK": 0.52}, {"member": "Mo in place of Sc at the Σ11 (113)[1-10] symmetric tilt boundary of Al3Sc (L12), 1.81 per nm²", "note": "The clean boundary has 1.74 fΩ m² in r²SCAN. In r²SCAN and PBEsol and LAK this cell or the clean one lacks the second, refined self-consistent run, so their difference is less sure.", "r²SCAN": -0.12, "PBEsol": -0.1, "LAK": -0.13}, {"member": "Mo in place of Sc at the Σ5 (210)[001] symmetric tilt boundary of Al3Sc (L12), 2.68 per nm²", "note": "The clean boundary has 1.54 fΩ m² in r²SCAN. In r²SCAN and PBEsol and LAK this cell or the clean one lacks the second, refined self-consistent run, so their difference is less sure.", "r²SCAN": 0.68, "PBEsol": 0.71, "LAK": 0.7}, {"member": "Mo in place of Sc at the Σ5 (310)[001] symmetric tilt boundary of Al3Sc (L12), 1.89 per nm²", "note": "The clean boundary has 1.79 fΩ m² in r²SCAN. In r²SCAN and PBEsol and LAK this cell or the clean one lacks the second, refined self-consistent run, so their difference is less sure.", "r²SCAN": 0.2, "PBEsol": 0.16, "LAK": 0.23}, {"member": "Mo in place of Si at the (011) twin boundary of NiSi (MnP type), 3.01 per nm²", "note": "The clean boundary has 1.84 fΩ m² in r²SCAN. In r²SCAN the guest hardly binds to this boundary, if at all, so it wouldn't gather there. Its site lies 1.0 Å from the plane. From its start at the searched site the grains slid by 1.4 Å, and neighbours' distances changed by up to 1.2 Å. So the boundary has changed its form, and the added resistance includes that. In r²SCAN and PBEsol and LAK this cell or the clean one lacks the second, refined self-consistent run, so their difference is less sure.", "r²SCAN": 0.62, "PBEsol": 0.6, "LAK": 0.64}, {"member": "Mo in place of Si at the (011) twin boundary of TiSi2 (C54), 3.53 per nm²", "note": "The clean boundary has 0.826 fΩ m² in r²SCAN. In r²SCAN and PBEsol and LAK this cell or the clean one lacks the second, refined self-consistent run, so their difference is less sure.", "r²SCAN": 0.85, "PBEsol": 0.885, "LAK": 0.845}, {"member": "Mo in place of Si at the (101) twin boundary of NiSi (MnP type), 1.98 per nm²", "note": "The clean boundary has 1.67 fΩ m² in r²SCAN. Few or none of the search's random starts led straight to this form, so a lower one may well exist. In r²SCAN and PBEsol and LAK this cell or the clean one lacks the second, refined self-consistent run, so their difference is less sure.", "r²SCAN": 0.83, "PBEsol": 0.75, "LAK": 0.91}, {"member": "Mo in place of Si at the (110) twin boundary of NiSi (MnP type), 2.94 per nm²", "note": "The clean boundary has 1.17 fΩ m² in r²SCAN. In r²SCAN and PBEsol and LAK this cell or the clean one lacks the second, refined self-consistent run, so their difference is less sure.", "r²SCAN": 0.9, "PBEsol": 0.84, "LAK": 0.95}, {"member": "Mo in place of Si at the (112)[1-10] symmetric tilt boundary of MoSi2 (C11b), 1.22 per nm²", "note": "The clean boundary has 14.8 fΩ m² in r²SCAN. In r²SCAN and PBEsol and LAK this cell or the clean one lacks the second, refined self-consistent run, so their difference is less sure. That matters more in this crystal. In the transmission's longer slab r²SCAN leaves a force of 0.11 eV/Å on a relaxed atom. In r²SCAN, PBEsol and LAK: a crystal has few channels. ", "r²SCAN": -4.6, "PBEsol": -4.9, "LAK": -4.3}, {"member": "Mo in place of Si at the (113) twin boundary of TiSi2 (C54), 2.79 per nm²", "note": "The clean boundary has 1.67 fΩ m² in r²SCAN. In r²SCAN and PBEsol and LAK this cell or the clean one lacks the second, refined self-consistent run, so their difference is less sure.", "r²SCAN": 0.13, "PBEsol": 0.15, "LAK": 0.1}, {"member": "Mo in place of Si at the (131) twin boundary of TiSi2 (C54), 2.74 per nm²", "note": "The clean boundary has 1.94 fΩ m² in r²SCAN. In r²SCAN and PBEsol and LAK this cell or the clean one lacks the second, refined self-consistent run, so their difference is less sure.", "r²SCAN": 0.37, "PBEsol": 0.38, "LAK": 0.37}, {"member": "Mo in place of Si at the Σ11 (113)[1-10] symmetric tilt boundary of CoSi2 (fluorite), 2.13 per nm²", "note": "The clean boundary has 1.99 fΩ m² in r²SCAN. In r²SCAN and PBEsol and LAK this cell or the clean one lacks the second, refined self-consistent run, so their difference is less sure.", "r²SCAN": 2.16, "PBEsol": 2.03, "LAK": 2.27}, {"member": "Mo in place of Si at the Σ5 (310)[001] symmetric tilt boundary of CoSi2 (fluorite), 1.12 per nm²", "note": "The clean boundary has 2.35 fΩ m² in r²SCAN. Few or none of the search's random starts led straight to this form, so a lower one may well exist. In r²SCAN and PBEsol and LAK this cell or the clean one lacks the second, refined self-consistent run, so their difference is less sure.", "r²SCAN": 0.11, "PBEsol": 0.12, "LAK": 0.1}, {"member": "Mo in place of Ti at the (011) twin boundary of TiSi2 (C54), 3.53 per nm²", "note": "The clean boundary has 0.826 fΩ m² in r²SCAN. In r²SCAN the guest hardly binds to this boundary, if at all, so it wouldn't gather there. Its site lies 3.0 Å from the plane, inside a grain. In r²SCAN and PBEsol and LAK this cell or the clean one lacks the second, refined self-consistent run, so their difference is less sure.", "r²SCAN": 0.625, "PBEsol": 0.622, "LAK": 0.643}, {"member": "Mo in place of Ti at the (113) twin boundary of TiSi2 (C54), 2.79 per nm²", "note": "The clean boundary has 1.67 fΩ m² in r²SCAN. In r²SCAN the guest hardly binds to this boundary, if at all, so it wouldn't gather there. Its site lies 1.3 Å from the plane. In r²SCAN and PBEsol and LAK this cell or the clean one lacks the second, refined self-consistent run, so their difference is less sure.", "r²SCAN": 0.38, "PBEsol": 0.41, "LAK": 0.37}, {"member": "Mo in place of Ti at the (131) twin boundary of TiSi2 (C54), 2.74 per nm²", "note": "The clean boundary has 1.94 fΩ m² in r²SCAN. In r²SCAN the guest hardly binds to this boundary, if at all, so it wouldn't gather there. Its site lies 0.4 Å from the plane. In r²SCAN and PBEsol and LAK this cell or the clean one lacks the second, refined self-consistent run, so their difference is less sure.", "r²SCAN": 0.73, "PBEsol": 0.7, "LAK": 0.74}], "agreement": {"margin": 0.004, "PBEsol against r²SCAN": {"on_each_member's_sign": {"agree": 82, "disagree": 1, "too_close_to_tell": 5}, "on_each_pair's_order": {"agree": 3714, "disagree": 58, "too_close_to_tell": 56}, "mean_difference": -0.0109, "mean_absolute_difference_as_percent_of_the_mean_size": 6.0, "mean_absolute_difference_in_changes_between_members_as_percent_of_their_mean_size": 8.0}, "LAK against r²SCAN": {"on_each_member's_sign": {"agree": 77, "disagree": 0, "too_close_to_tell": 5}, "on_each_pair's_order": {"agree": 3213, "disagree": 42, "too_close_to_tell": 66}, "mean_difference": 0.0142, "mean_absolute_difference_as_percent_of_the_mean_size": 5.5, "mean_absolute_difference_in_changes_between_members_as_percent_of_their_mean_size": 6.8}, "PBEsol+SOC against r²SCAN": {"on_each_member's_sign": {"agree": 11, "disagree": 0, "too_close_to_tell": 3}, "on_each_pair's_order": {"agree": 82, "disagree": 3, "too_close_to_tell": 6}, "mean_difference": -0.00214, "mean_absolute_difference_as_percent_of_the_mean_size": 10.9, "mean_absolute_difference_in_changes_between_members_as_percent_of_their_mean_size": 16.8}, "LDA against r²SCAN": {"on_each_member's_sign": {"agree": 6, "disagree": 0}, "on_each_pair's_order": {"agree": 14, "disagree": 0, "too_close_to_tell": 1}, "mean_difference": 0.0323, "mean_absolute_difference_as_percent_of_the_mean_size": 8.2, "mean_absolute_difference_in_changes_between_members_as_percent_of_their_mean_size": 26.3}}}, {"quantity": "the added resistance, in % of the clean boundary's", "methods_and_checks": [{"for": ["Mo at the Σ11 (113)[1-10] symmetric tilt boundary of Cu (fcc), 3.14 per nm²", "Mo at the Σ3 (112)[1-10] symmetric tilt boundary of Cu (fcc), 3.19 per nm²", "Mo at the Σ5 (210)[001] symmetric tilt boundary of Cu (fcc), 3.5 per nm²", "Mo at the Σ5 (310)[001] symmetric tilt boundary of Cu (fcc), 2.47 per nm²", "Mo at the Σ9 (221)[1-10] symmetric tilt boundary of Cu (fcc), 2.61 per nm²", "Mo in place of Ni at the (101) twin boundary of NiSi (MnP type), 1.98 per nm²"], "about": "The resistance leaves out the perfect crystals' ballistic one. We found no usable measurement of what a known amount of an impurity adds to a boundary's resistance. On elemental metals' clean boundaries this method missed its lab check, as in earlier studies, since real polycrystals resisted up to several times as much. The guests are an ordered array, relaxed from the lowest site that a dilute search found."}, {"for": ["Mo at the Σ27 (115)[1-10] symmetric tilt boundary of Cu (fcc), 3.01 per nm²", "Mo at the Σ3 (111)[1-10] symmetric tilt boundary of Cu (fcc), 3.01 per nm²", "Mo at the (10-11)[1-210] symmetric tilt boundary of Ru (hcp), 2.53 per nm²", "Mo at the (10-12)[1-210] symmetric tilt boundary of Ru (hcp), 2.92 per nm²", "Mo at the (10-13)[1-210] symmetric tilt boundary of Ru (hcp), 2.25 per nm²", "Mo at the (11-21)[1-100] symmetric tilt boundary of Ru (hcp), 2.39 per nm²", "Mo at the (11-22)[1-100] symmetric tilt boundary of Ru (hcp), 4.23 per nm²", "Mo at the (11-23)[1-100] symmetric tilt boundary of Ru (hcp), 3.63 per nm²", "Mo at the (11-24)[1-100] symmetric tilt boundary of Ru (hcp), 3.1 per nm²", "Mo at the (20-21)[1-210] symmetric tilt boundary of Ru (hcp), 4.18 per nm²", "Mo at the (21-31) twin boundary of Ru (hcp), 3.21 per nm²", "Mo at the Σ11 (113)[1-10] symmetric tilt boundary of Rh (fcc), 2.78 per nm²", "Mo at the Σ3 (111)[1-10] symmetric tilt boundary of Rh (fcc), 3.2 per nm²", "Mo at the Σ3 (112)[1-10] symmetric tilt boundary of Rh (fcc), 2.83 per nm²", "Mo at the Σ5 (001) twist boundary of Rh (fcc), 2.77 per nm²", "Mo at the Σ5 (210)[001] symmetric tilt boundary of Rh (fcc), 3.1 per nm²", "Mo at the Σ5 (310)[001] symmetric tilt boundary of Rh (fcc), 4.38 per nm²", "Mo at the Σ7 (0001) twist boundary of Ru (hcp), 2.26 per nm²", "Mo at the Σ7 (21-30)[0001] symmetric tilt boundary of Ru (hcp), 3.28 per nm²", "Mo at the Σ7 (321)[-111] symmetric tilt boundary of Rh (fcc), 3.7 per nm²", "Mo at the Σ9 (114)[1-10] symmetric tilt boundary of Rh (fcc), 3.26 per nm²", "Mo at the Σ9 (221)[1-10] symmetric tilt boundary of Rh (fcc), 2.31 per nm²", "Mo in place of Al at the (101)[010] symmetric tilt boundary of CuAl2 (θ phase), 4.34 per nm²", "Mo in place of Al at the (112)[1-10] symmetric tilt boundary of CuAl2 (θ phase), 1.21 per nm²", "Mo in place of Al at the (211) twin boundary of CuAl2 (θ phase), 2.71 per nm²", "Mo in place of Al at the Σ11 (113)[1-10] symmetric tilt boundary of Al3Sc (L12), 1.81 per nm²", "Mo in place of Al at the Σ3 (111)[1-10] symmetric tilt boundary of NiAl (CsCl type), 3.52 per nm²", "Mo in place of Al at the Σ3 (111)[1-10] symmetric tilt boundary of RuAl (CsCl type), 3.24 per nm²", "Mo in place of Al at the Σ3 (112)[1-10] symmetric tilt boundary of Al3Sc (L12), 1.22 per nm²", "Mo in place of Al at the Σ3 (112)[1-10] symmetric tilt boundary of NiAl (CsCl type), 2.49 per nm²", "Mo in place of Al at the Σ3 (112)[1-10] symmetric tilt boundary of RuAl (CsCl type), 2.29 per nm²", "Mo in place of Al at the Σ5 (210)[001] symmetric tilt boundary of Al3Sc (L12), 2.68 per nm²", "Mo in place of Al at the Σ5 (210)[001] symmetric tilt boundary of RuAl (CsCl type), 2.51 per nm²", "Mo in place of Al at the Σ5 (310)[001] symmetric tilt boundary of Al3Sc (L12), 1.89 per nm²", "Mo in place of Al at the Σ5 (310)[001] symmetric tilt boundary of CuAl2 (θ phase), 2.2 per nm²", "Mo in place of Al at the Σ5 (310)[001] symmetric tilt boundary of NiAl (CsCl type), 3.86 per nm²", "Mo in place of Al at the Σ5 (310)[001] symmetric tilt boundary of RuAl (CsCl type), 3.55 per nm²", "Mo in place of Al at the Σ9 (221)[1-10] symmetric tilt boundary of NiAl (CsCl type), 4.06 per nm²", "Mo in place of Co at the Σ11 (113)[1-10] symmetric tilt boundary of CoSi2 (fluorite), 2.13 per nm²", "Mo in place of Co at the Σ5 (310)[001] symmetric tilt boundary of CoSi2 (fluorite), 1.12 per nm²", "Mo in place of Cu at the (101)[010] symmetric tilt boundary of CuAl2 (θ phase), 4.34 per nm²", "Mo in place of Cu at the (112)[1-10] symmetric tilt boundary of CuAl2 (θ phase), 1.21 per nm²", "Mo in place of Cu at the (211) twin boundary of CuAl2 (θ phase), 2.71 per nm²", "Mo in place of Cu at the Σ5 (310)[001] symmetric tilt boundary of CuAl2 (θ phase), 1.1 per nm²", "Mo in place of Ni at the (011) twin boundary of NiSi (MnP type), 3.01 per nm²", "Mo in place of Ni at the (110) twin boundary of NiSi (MnP type), 2.94 per nm²", "Mo in place of Ni at the Σ3 (111)[1-10] symmetric tilt boundary of NiAl (CsCl type), 3.52 per nm²", "Mo in place of Ni at the Σ3 (112)[1-10] symmetric tilt boundary of NiAl (CsCl type), 2.49 per nm²", "Mo in place of Ni at the Σ5 (310)[001] symmetric tilt boundary of NiAl (CsCl type), 3.86 per nm²", "Mo in place of Ni at the Σ9 (221)[1-10] symmetric tilt boundary of NiAl (CsCl type), 4.06 per nm²", "Mo in place of Ru at the Σ3 (111)[1-10] symmetric tilt boundary of RuAl (CsCl type), 3.24 per nm²", "Mo in place of Ru at the Σ3 (112)[1-10] symmetric tilt boundary of RuAl (CsCl type), 2.29 per nm²", "Mo in place of Ru at the Σ5 (310)[001] symmetric tilt boundary of RuAl (CsCl type), 3.55 per nm²", "Mo in place of Sc at the Σ11 (113)[1-10] symmetric tilt boundary of Al3Sc (L12), 1.81 per nm²", "Mo in place of Sc at the Σ5 (210)[001] symmetric tilt boundary of Al3Sc (L12), 2.68 per nm²", "Mo in place of Sc at the Σ5 (310)[001] symmetric tilt boundary of Al3Sc (L12), 1.89 per nm²", "Mo in place of Si at the (011) twin boundary of NiSi (MnP type), 3.01 per nm²", "Mo in place of Si at the (011) twin boundary of TiSi2 (C54), 3.53 per nm²", "Mo in place of Si at the (101) twin boundary of NiSi (MnP type), 1.98 per nm²", "Mo in place of Si at the (110) twin boundary of NiSi (MnP type), 2.94 per nm²", "Mo in place of Si at the (112)[1-10] symmetric tilt boundary of MoSi2 (C11b), 1.22 per nm²", "Mo in place of Si at the (113) twin boundary of TiSi2 (C54), 2.79 per nm²", "Mo in place of Si at the (131) twin boundary of TiSi2 (C54), 2.74 per nm²", "Mo in place of Si at the Σ11 (113)[1-10] symmetric tilt boundary of CoSi2 (fluorite), 2.13 per nm²", "Mo in place of Si at the Σ5 (310)[001] symmetric tilt boundary of CoSi2 (fluorite), 1.12 per nm²", "Mo in place of Ti at the (011) twin boundary of TiSi2 (C54), 3.53 per nm²", "Mo in place of Ti at the (113) twin boundary of TiSi2 (C54), 2.79 per nm²", "Mo in place of Ti at the (131) twin boundary of TiSi2 (C54), 2.74 per nm²"], "about": "Landauer transmission from plane-wave DFT, in r²SCAN, PBEsol and LAK (the meta-GGA of Lebeda, Aschebrock and Kümmel), across one flat, ordered boundary that r²SCAN relaxed from potentials' proposals. The resistance leaves out the perfect crystals' ballistic one. We found no usable measurement of what a known amount of an impurity adds to a boundary's resistance. On elemental metals' clean boundaries this method missed its lab check, as in earlier studies, since real polycrystals resisted up to several times as much. The guests are an ordered array, relaxed from the lowest site that a dilute search found."}, {"for": ["Mo at the Σ11 (113)[1-10] symmetric tilt boundary of Ir (fcc), 2.72 per nm²", "Mo at the Σ3 (111)[1-10] symmetric tilt boundary of Ir (fcc), 3.12 per nm²", "Mo at the Σ3 (111)[1-10] symmetric tilt boundary of W (bcc), 2.87 per nm²", "Mo at the Σ3 (112)[1-10] symmetric tilt boundary of Ir (fcc), 2.76 per nm²", "Mo at the Σ3 (112)[1-10] symmetric tilt boundary of W (bcc), 2.71 per nm²", "Mo at the Σ5 (001) twist boundary of Ir (fcc), 2.71 per nm²", "Mo at the Σ5 (210)[001] symmetric tilt boundary of Ir (fcc), 3.03 per nm²", "Mo at the Σ5 (210)[001] symmetric tilt boundary of W (bcc), 1.11 per nm²", "Mo at the Σ5 (310)[001] symmetric tilt boundary of Ir (fcc), 4.28 per nm²", "Mo at the Σ5 (310)[001] symmetric tilt boundary of W (bcc), 3.15 per nm²", "Mo at the Σ7 (321)[-111] symmetric tilt boundary of Ir (fcc), 3.62 per nm²", "Mo at the Σ9 (114)[1-10] symmetric tilt boundary of Ir (fcc), 3.19 per nm²", "Mo at the Σ9 (114)[1-10] symmetric tilt boundary of W (bcc), 2.35 per nm²", "Mo at the Σ9 (221)[1-10] symmetric tilt boundary of Ir (fcc), 2.25 per nm²"], "about": "Landauer transmission from plane-wave DFT, in r²SCAN, PBEsol, LAK (the meta-GGA of Lebeda, Aschebrock and Kümmel) and PBEsol+SOC (with spin–orbit coupling), across one flat, ordered boundary that r²SCAN relaxed from potentials' proposals. The resistance leaves out the perfect crystals' ballistic one. We found no usable measurement of what a known amount of an impurity adds to a boundary's resistance. On elemental metals' clean boundaries this method missed its lab check, as in earlier studies, since real polycrystals resisted up to several times as much. The guests are an ordered array, relaxed from the lowest site that a dilute search found."}], "members": [{"member": "Mo at the Σ11 (113)[1-10] symmetric tilt boundary of Cu (fcc), 3.14 per nm²", "r²SCAN": 1232.0, "PBEsol": 1375.0, "LDA": 1407.0}, {"member": "Mo at the Σ27 (115)[1-10] symmetric tilt boundary of Cu (fcc), 3.01 per nm²", "note": "The clean boundary has 0.121 fΩ m² in r²SCAN. The bicrystal in which it was searched was distorted even in its grains' middles, so thicker grains may have another form. In r²SCAN and PBEsol and LAK this cell or the clean one lacks the second, refined self-consistent run, so their difference is less sure.", "r²SCAN": 326.0, "PBEsol": 329.0, "LAK": 313.0}, {"member": "Mo at the Σ3 (111)[1-10] symmetric tilt boundary of Cu (fcc), 3.01 per nm²", "note": "The clean boundary has 0.0251 fΩ m² in r²SCAN. In r²SCAN the guest hardly binds to this boundary, if at all, so it wouldn't gather there. Its site lies 2.1 Å from the plane. In r²SCAN and PBEsol and LAK this cell or the clean one lacks the second, refined self-consistent run, so their difference is less sure.", "r²SCAN": 3538.0, "PBEsol": 3360.0, "LAK": 3432.0}, {"member": "Mo at the Σ3 (112)[1-10] symmetric tilt boundary of Cu (fcc), 3.19 per nm²", "r²SCAN": 904.0, "PBEsol": 960.0, "LDA": 988.0}, {"member": "Mo at the Σ5 (210)[001] symmetric tilt boundary of Cu (fcc), 3.5 per nm²", "r²SCAN": 422.0, "PBEsol": 454.0, "LDA": 460.0}, {"member": "Mo at the Σ5 (310)[001] symmetric tilt boundary of Cu (fcc), 2.47 per nm²", "r²SCAN": 297.0, "PBEsol": 328.0, "LDA": 338.0}, {"member": "Mo at the Σ9 (221)[1-10] symmetric tilt boundary of Cu (fcc), 2.61 per nm²", "r²SCAN": 288.0, "PBEsol": 307.0, "LDA": 313.0}, {"member": "Mo at the (10-11)[1-210] symmetric tilt boundary of Ru (hcp), 2.53 per nm²", "note": "The clean boundary has 0.284 fΩ m² in r²SCAN. In r²SCAN and PBEsol and LAK this cell or the clean one lacks the second, refined self-consistent run, so their difference is less sure.", "r²SCAN": 21.0, "PBEsol": 20.0, "LAK": 22.0}, {"member": "Mo at the (10-12)[1-210] symmetric tilt boundary of Ru (hcp), 2.92 per nm²", "note": "The clean boundary has 0.544 fΩ m² in r²SCAN. In r²SCAN and PBEsol and LAK this cell or the clean one lacks the second, refined self-consistent run, so their difference is less sure. In the transmission's longer slab r²SCAN leaves a force of 0.13 eV/Å on a relaxed atom.", "r²SCAN": -1.0, "PBEsol": -1.0, "LAK": -1.0}, {"member": "Mo at the (10-13)[1-210] symmetric tilt boundary of Ru (hcp), 2.25 per nm²", "note": "The clean boundary has 0.319 fΩ m² in r²SCAN. In r²SCAN and PBEsol and LAK this cell or the clean one lacks the second, refined self-consistent run, so their difference is less sure. In the transmission's longer slab r²SCAN leaves a force of 0.14 eV/Å on a relaxed atom.", "r²SCAN": 15.0, "PBEsol": 15.0, "LAK": 16.0}, {"member": "Mo at the (11-21)[1-100] symmetric tilt boundary of Ru (hcp), 2.39 per nm²", "note": "The clean boundary has 0.396 fΩ m² in r²SCAN. In r²SCAN and PBEsol and LAK this cell or the clean one lacks the second, refined self-consistent run, so their difference is less sure.", "r²SCAN": 11.0, "PBEsol": 11.0, "LAK": 12.0}, {"member": "Mo at the (11-22)[1-100] symmetric tilt boundary of Ru (hcp), 4.23 per nm²", "note": "The clean boundary has 0.392 fΩ m² in r²SCAN. In r²SCAN and PBEsol and LAK this cell or the clean one lacks the second, refined self-consistent run, so their difference is less sure.", "r²SCAN": 30.0, "PBEsol": 28.0, "LAK": 31.0}, {"member": "Mo at the (11-23)[1-100] symmetric tilt boundary of Ru (hcp), 3.63 per nm²", "note": "The clean boundary has 0.649 fΩ m² in r²SCAN. In r²SCAN and PBEsol and LAK this cell or the clean one lacks the second, refined self-consistent run, so their difference is less sure. In the transmission's longer slab r²SCAN leaves a force of 0.12 eV/Å on a relaxed atom.", "r²SCAN": 2.0, "PBEsol": 2.0, "LAK": 2.0}, {"member": "Mo at the (11-24)[1-100] symmetric tilt boundary of Ru (hcp), 3.1 per nm²", "note": "The clean boundary has 0.743 fΩ m² in r²SCAN. In r²SCAN and PBEsol and LAK this cell or the clean one lacks the second, refined self-consistent run, so their difference is less sure. In the transmission's longer slab r²SCAN leaves a force of 0.18 eV/Å on a relaxed atom.", "r²SCAN": 0.0, "PBEsol": 0.0, "LAK": 1.0}, {"member": "Mo at the (20-21)[1-210] symmetric tilt boundary of Ru (hcp), 4.18 per nm²", "note": "The clean boundary has 0.466 fΩ m² in r²SCAN. In r²SCAN and PBEsol and LAK this cell or the clean one lacks the second, refined self-consistent run, so their difference is less sure. In the transmission's longer slab r²SCAN leaves a force of 0.17 eV/Å on a relaxed atom.", "r²SCAN": 21.0, "PBEsol": 22.0, "LAK": 21.0}, {"member": "Mo at the (21-31) twin boundary of Ru (hcp), 3.21 per nm²", "note": "The clean boundary has 0.767 fΩ m² in r²SCAN. In r²SCAN and PBEsol and LAK this cell or the clean one lacks the second, refined self-consistent run, so their difference is less sure.", "r²SCAN": 9.0, "PBEsol": 8.0, "LAK": 9.0}, {"member": "Mo at the Σ11 (113)[1-10] symmetric tilt boundary of Ir (fcc), 2.72 per nm²", "note": "The clean boundary has 0.284 fΩ m² in r²SCAN. In r²SCAN the guest hardly binds to this boundary, if at all, so it wouldn't gather there. Its site lies 2.3 Å from the plane. In r²SCAN and PBEsol and LAK and PBEsol+SOC this cell or the clean one lacks the second, refined self-consistent run, so their difference is less sure.", "r²SCAN": 41.0, "PBEsol": 39.0, "LAK": 42.0, "PBEsol+SOC": 35.0}, {"member": "Mo at the Σ11 (113)[1-10] symmetric tilt boundary of Rh (fcc), 2.78 per nm²", "note": "The clean boundary has 0.194 fΩ m² in r²SCAN. In r²SCAN the guest hardly binds to this boundary, if at all, so it wouldn't gather there. Its site lies 1.3 Å from the plane. In r²SCAN and PBEsol and LAK this cell or the clean one lacks the second, refined self-consistent run, so their difference is less sure.", "r²SCAN": 47.0, "PBEsol": 44.0, "LAK": 51.0}, {"member": "Mo at the Σ3 (111)[1-10] symmetric tilt boundary of Ir (fcc), 3.12 per nm²", "note": "The clean boundary has 0.0979 fΩ m² in r²SCAN. In r²SCAN and PBEsol and LAK and PBEsol+SOC this cell or the clean one lacks the second, refined self-consistent run, so their difference is less sure.", "r²SCAN": 176.0, "PBEsol": 169.0, "LAK": 185.0, "PBEsol+SOC": 123.0}, {"member": "Mo at the Σ3 (111)[1-10] symmetric tilt boundary of Rh (fcc), 3.2 per nm²", "note": "The clean boundary has 0.0737 fΩ m² in r²SCAN. In r²SCAN and PBEsol and LAK this cell or the clean one lacks the second, refined self-consistent run, so their difference is less sure.", "r²SCAN": 184.0, "PBEsol": 170.0, "LAK": 208.0}, {"member": "Mo at the Σ3 (111)[1-10] symmetric tilt boundary of W (bcc), 2.87 per nm²", "note": "The clean boundary has 1.47 fΩ m² in r²SCAN. In r²SCAN and PBEsol and LAK and PBEsol+SOC this cell or the clean one lacks the second, refined self-consistent run, so their difference is less sure.", "r²SCAN": 0.0, "PBEsol": 0.0, "LAK": 0.0, "PBEsol+SOC": 2.0}, {"member": "Mo at the Σ3 (112)[1-10] symmetric tilt boundary of Ir (fcc), 2.76 per nm²", "note": "The clean boundary has 0.575 fΩ m² in r²SCAN. In r²SCAN and PBEsol and LAK and PBEsol+SOC this cell or the clean one lacks the second, refined self-consistent run, so their difference is less sure. In the transmission's longer slab r²SCAN leaves a force of 0.13 eV/Å on a relaxed atom.", "r²SCAN": 17.0, "PBEsol": 17.0, "LAK": 16.0, "PBEsol+SOC": 19.0}, {"member": "Mo at the Σ3 (112)[1-10] symmetric tilt boundary of Rh (fcc), 2.83 per nm²", "note": "The clean boundary has 0.368 fΩ m² in r²SCAN. In r²SCAN and PBEsol and LAK this cell or the clean one lacks the second, refined self-consistent run, so their difference is less sure. In the transmission's longer slab r²SCAN leaves a force of 0.11 eV/Å on a relaxed atom.", "r²SCAN": 23.0, "PBEsol": 21.0, "LAK": 25.0}, {"member": "Mo at the Σ3 (112)[1-10] symmetric tilt boundary of W (bcc), 2.71 per nm²", "note": "The clean boundary has 0.995 fΩ m² in r²SCAN. In r²SCAN and PBEsol and LAK and PBEsol+SOC this cell or the clean one lacks the second, refined self-consistent run, so their difference is less sure.", "r²SCAN": 0.0, "PBEsol": 0.0, "LAK": 0.0, "PBEsol+SOC": -1.0}, {"member": "Mo at the Σ5 (001) twist boundary of Ir (fcc), 2.71 per nm²", "note": "The clean boundary has 0.604 fΩ m² in r²SCAN. In r²SCAN and PBEsol and LAK and PBEsol+SOC this cell or the clean one lacks the second, refined self-consistent run, so their difference is less sure.", "r²SCAN": 20.0, "PBEsol": 20.0, "LAK": 21.0, "PBEsol+SOC": 19.0}, {"member": "Mo at the Σ5 (001) twist boundary of Rh (fcc), 2.77 per nm²", "note": "The clean boundary has 0.398 fΩ m² in r²SCAN. From its start at the searched site the grains slid by 0.5 Å, and neighbours' distances changed by up to 0.5 Å. So the boundary has changed its form, and the added resistance includes that. In r²SCAN and PBEsol and LAK this cell or the clean one lacks the second, refined self-consistent run, so their difference is less sure.", "r²SCAN": 21.0, "PBEsol": 20.0, "LAK": 23.0}, {"member": "Mo at the Σ5 (210)[001] symmetric tilt boundary of Ir (fcc), 3.03 per nm²", "note": "The clean boundary has 0.456 fΩ m² in r²SCAN. In r²SCAN and PBEsol and LAK and PBEsol+SOC this cell or the clean one lacks the second, refined self-consistent run, so their difference is less sure.", "r²SCAN": 44.0, "PBEsol": 42.0, "LAK": 43.0, "PBEsol+SOC": 38.0}, {"member": "Mo at the Σ5 (210)[001] symmetric tilt boundary of Rh (fcc), 3.1 per nm²", "note": "The clean boundary has 0.309 fΩ m² in r²SCAN. In r²SCAN and PBEsol and LAK this cell or the clean one lacks the second, refined self-consistent run, so their difference is less sure. In the transmission's longer slab r²SCAN leaves a force of 0.12 eV/Å on a relaxed atom.", "r²SCAN": 44.0, "PBEsol": 41.0, "LAK": 45.0}, {"member": "Mo at the Σ5 (210)[001] symmetric tilt boundary of W (bcc), 1.11 per nm²", "note": "The clean boundary has 1.42 fΩ m² in r²SCAN. In r²SCAN and PBEsol and LAK and PBEsol+SOC this cell or the clean one lacks the second, refined self-consistent run, so their difference is less sure. In the transmission's longer slab r²SCAN leaves a force of 0.14 eV/Å on a relaxed atom.", "r²SCAN": 0.0, "PBEsol": 0.0, "LAK": 2.0, "PBEsol+SOC": 0.0}, {"member": "Mo at the Σ5 (310)[001] symmetric tilt boundary of Ir (fcc), 4.28 per nm²", "note": "The clean boundary has 0.789 fΩ m² in r²SCAN. In r²SCAN and PBEsol and LAK and PBEsol+SOC this cell or the clean one lacks the second, refined self-consistent run, so their difference is less sure. In the transmission's longer slab r²SCAN leaves a force of 0.10 eV/Å on a relaxed atom.", "r²SCAN": 22.0, "PBEsol": 21.0, "LAK": 22.0, "PBEsol+SOC": 21.0}, {"member": "Mo at the Σ5 (310)[001] symmetric tilt boundary of Rh (fcc), 4.38 per nm²", "note": "The clean boundary has 0.525 fΩ m² in r²SCAN. In r²SCAN and PBEsol and LAK this cell or the clean one lacks the second, refined self-consistent run, so their difference is less sure. In the transmission's longer slab r²SCAN leaves a force of 0.12 eV/Å on a relaxed atom.", "r²SCAN": 25.0, "PBEsol": 23.0, "LAK": 26.0}, {"member": "Mo at the Σ5 (310)[001] symmetric tilt boundary of W (bcc), 3.15 per nm²", "note": "The clean boundary has 1.13 fΩ m² in r²SCAN. In r²SCAN and PBEsol and LAK and PBEsol+SOC this cell or the clean one lacks the second, refined self-consistent run, so their difference is less sure.", "r²SCAN": -4.0, "PBEsol": -4.0, "LAK": -4.0, "PBEsol+SOC": -5.0}, {"member": "Mo at the Σ7 (0001) twist boundary of Ru (hcp), 2.26 per nm²", "note": "The clean boundary has 0.627 fΩ m² in r²SCAN. In r²SCAN and PBEsol and LAK this cell or the clean one lacks the second, refined self-consistent run, so their difference is less sure.", "r²SCAN": 7.0, "PBEsol": 6.0, "LAK": 7.0}, {"member": "Mo at the Σ7 (21-30)[0001] symmetric tilt boundary of Ru (hcp), 3.28 per nm²", "note": "The clean boundary has 0.576 fΩ m² in r²SCAN. In r²SCAN and PBEsol and LAK this cell or the clean one lacks the second, refined self-consistent run, so their difference is less sure.", "r²SCAN": 18.0, "PBEsol": 17.0, "LAK": 20.0}, {"member": "Mo at the Σ7 (321)[-111] symmetric tilt boundary of Ir (fcc), 3.62 per nm²", "note": "The clean boundary has 0.755 fΩ m² in r²SCAN. In r²SCAN the guest hardly binds to this boundary, if at all, so it wouldn't gather there. Its site lies 2.9 Å from the plane, inside a grain. In r²SCAN and PBEsol and LAK and PBEsol+SOC this cell or the clean one lacks the second, refined self-consistent run, so their difference is less sure.", "r²SCAN": 24.0, "PBEsol": 24.0, "LAK": 23.0, "PBEsol+SOC": 26.0}, {"member": "Mo at the Σ7 (321)[-111] symmetric tilt boundary of Rh (fcc), 3.7 per nm²", "note": "The clean boundary has 0.503 fΩ m² in r²SCAN. In r²SCAN the guest hardly binds to this boundary, if at all, so it wouldn't gather there. Its site lies 2.9 Å from the plane, inside a grain. In r²SCAN and PBEsol and LAK this cell or the clean one lacks the second, refined self-consistent run, so their difference is less sure.", "r²SCAN": 31.0, "PBEsol": 31.0, "LAK": 31.0}, {"member": "Mo at the Σ9 (114)[1-10] symmetric tilt boundary of Ir (fcc), 3.19 per nm²", "note": "The clean boundary has 0.55 fΩ m² in r²SCAN. Few or none of the search's random starts led straight to this form, so a lower one may well exist. In r²SCAN and PBEsol and LAK and PBEsol+SOC this cell or the clean one lacks the second, refined self-consistent run, so their difference is less sure.", "r²SCAN": 27.0, "PBEsol": 27.0, "LAK": 27.0, "PBEsol+SOC": 25.0}, {"member": "Mo at the Σ9 (114)[1-10] symmetric tilt boundary of Rh (fcc), 3.26 per nm²", "note": "The clean boundary has 0.41 fΩ m² in r²SCAN. In r²SCAN and PBEsol and LAK this cell or the clean one lacks the second, refined self-consistent run, so their difference is less sure.", "r²SCAN": 18.0, "PBEsol": 18.0, "LAK": 19.0}, {"member": "Mo at the Σ9 (114)[1-10] symmetric tilt boundary of W (bcc), 2.35 per nm²", "note": "The clean boundary has 1.32 fΩ m² in r²SCAN. In r²SCAN and PBEsol and LAK and PBEsol+SOC this cell or the clean one lacks the second, refined self-consistent run, so their difference is less sure. In the transmission's longer slab r²SCAN leaves a force of 0.11 eV/Å on a relaxed atom.", "r²SCAN": 0.0, "PBEsol": 1.0, "LAK": 0.0, "PBEsol+SOC": -2.0}, {"member": "Mo at the Σ9 (221)[1-10] symmetric tilt boundary of Ir (fcc), 2.25 per nm²", "note": "The clean boundary has 0.634 fΩ m² in r²SCAN. In r²SCAN and PBEsol and LAK and PBEsol+SOC this cell or the clean one lacks the second, refined self-consistent run, so their difference is less sure.", "r²SCAN": 18.0, "PBEsol": 17.0, "LAK": 18.0, "PBEsol+SOC": 15.0}, {"member": "Mo at the Σ9 (221)[1-10] symmetric tilt boundary of Rh (fcc), 2.31 per nm²", "note": "The clean boundary has 0.404 fΩ m² in r²SCAN. In r²SCAN and PBEsol and LAK this cell or the clean one lacks the second, refined self-consistent run, so their difference is less sure.", "r²SCAN": 24.0, "PBEsol": 23.0, "LAK": 25.0}, {"member": "Mo in place of Al at the (101)[010] symmetric tilt boundary of CuAl2 (θ phase), 4.34 per nm²", "note": "The clean boundary has 0.669 fΩ m² in r²SCAN. From its start at the searched site the grains slid by 0.4 Å, and neighbours' distances changed by up to 0.5 Å. So the boundary has changed its form, and the added resistance includes that. In r²SCAN and PBEsol and LAK this cell or the clean one lacks the second, refined self-consistent run, so their difference is less sure.", "r²SCAN": 175.0, "PBEsol": 176.0, "LAK": 177.0}, {"member": "Mo in place of Al at the (112)[1-10] symmetric tilt boundary of CuAl2 (θ phase), 1.21 per nm²", "note": "The clean boundary has 0.588 fΩ m² in r²SCAN. Its disturbed atoms lie in separate layers, or spread over more than 9 Å, so it may include a fault beside the named boundary, and its values are those of the whole. Few or none of the search's random starts led straight to this form, so a lower one may well exist. In r²SCAN and PBEsol and LAK this cell or the clean one lacks the second, refined self-consistent run, so their difference is less sure. In the transmission's longer slab r²SCAN leaves a force of 0.12 eV/Å on a relaxed atom.", "r²SCAN": 53.0, "PBEsol": 58.0, "LAK": 52.0}, {"member": "Mo in place of Al at the (211) twin boundary of CuAl2 (θ phase), 2.71 per nm²", "note": "The clean boundary has 0.914 fΩ m² in r²SCAN. Its disturbed atoms lie in separate layers, or spread over more than 9 Å, so it may include a fault beside the named boundary, and its values are those of the whole. In r²SCAN and PBEsol and LAK this cell or the clean one lacks the second, refined self-consistent run, so their difference is less sure.", "r²SCAN": 40.0, "PBEsol": 41.0, "LAK": 38.0}, {"member": "Mo in place of Al at the Σ11 (113)[1-10] symmetric tilt boundary of Al3Sc (L12), 1.81 per nm²", "note": "The clean boundary has 1.74 fΩ m² in r²SCAN. In r²SCAN and PBEsol and LAK this cell or the clean one lacks the second, refined self-consistent run, so their difference is less sure.", "r²SCAN": -5.0, "PBEsol": -7.0, "LAK": -5.0}, {"member": "Mo in place of Al at the Σ3 (111)[1-10] symmetric tilt boundary of NiAl (CsCl type), 3.52 per nm²", "note": "The clean boundary has 0.7 fΩ m² in r²SCAN. In r²SCAN and PBEsol and LAK this cell or the clean one lacks the second, refined self-consistent run, so their difference is less sure.", "r²SCAN": 57.0, "PBEsol": 59.0, "LAK": 59.0}, {"member": "Mo in place of Al at the Σ3 (111)[1-10] symmetric tilt boundary of RuAl (CsCl type), 3.24 per nm²", "note": "The clean boundary has 1.5 fΩ m² in r²SCAN. In r²SCAN the guest hardly binds to this boundary, if at all, so it wouldn't gather there. Its site lies 2.0 Å from the plane. The methods differ by more than twofold on what the guest adds, so its size is unsettled. In r²SCAN and PBEsol and LAK this cell or the clean one lacks the second, refined self-consistent run, so their difference is less sure.", "r²SCAN": 3.0, "PBEsol": -1.0, "LAK": 7.0}, {"member": "Mo in place of Al at the Σ3 (112)[1-10] symmetric tilt boundary of Al3Sc (L12), 1.22 per nm²", "note": "The clean boundary has 1.78 fΩ m² in r²SCAN. In r²SCAN and PBEsol and LAK this cell or the clean one lacks the second, refined self-consistent run, so their difference is less sure. In the transmission's longer slab r²SCAN leaves a force of 0.10 eV/Å on a relaxed atom.", "r²SCAN": 2.0, "PBEsol": 3.0, "LAK": 3.0}, {"member": "Mo in place of Al at the Σ3 (112)[1-10] symmetric tilt boundary of NiAl (CsCl type), 2.49 per nm²", "note": "The clean boundary has 0.291 fΩ m² in r²SCAN. In r²SCAN and PBEsol and LAK this cell or the clean one lacks the second, refined self-consistent run, so their difference is less sure.", "r²SCAN": 186.0, "PBEsol": 203.0, "LAK": 166.0}, {"member": "Mo in place of Al at the Σ3 (112)[1-10] symmetric tilt boundary of RuAl (CsCl type), 2.29 per nm²", "note": "The clean boundary has 0.655 fΩ m² in r²SCAN. In r²SCAN and PBEsol and LAK this cell or the clean one lacks the second, refined self-consistent run, so their difference is less sure.", "r²SCAN": 25.0, "PBEsol": 27.0, "LAK": 23.0}, {"member": "Mo in place of Al at the Σ5 (210)[001] symmetric tilt boundary of Al3Sc (L12), 2.68 per nm²", "note": "The clean boundary has 1.54 fΩ m² in r²SCAN. In r²SCAN and PBEsol and LAK this cell or the clean one lacks the second, refined self-consistent run, so their difference is less sure.", "r²SCAN": 80.0, "PBEsol": 82.0, "LAK": 79.0}, {"member": "Mo in place of Al at the Σ5 (210)[001] symmetric tilt boundary of RuAl (CsCl type), 2.51 per nm²", "note": "The clean boundary has 1.81 fΩ m² in r²SCAN. In r²SCAN the guest hardly binds to this boundary, if at all, so it wouldn't gather there. Its site lies 2.0 Å from the plane. In r²SCAN and PBEsol and LAK this cell or the clean one lacks the second, refined self-consistent run, so their difference is less sure. In the transmission's longer slab r²SCAN leaves a force of 0.16 eV/Å on a relaxed atom.", "r²SCAN": 23.0, "PBEsol": 20.0, "LAK": 27.0}, {"member": "Mo in place of Al at the Σ5 (310)[001] symmetric tilt boundary of Al3Sc (L12), 1.89 per nm²", "note": "The clean boundary has 1.79 fΩ m² in r²SCAN. In r²SCAN and PBEsol and LAK this cell or the clean one lacks the second, refined self-consistent run, so their difference is less sure.", "r²SCAN": -1.0, "PBEsol": -2.0, "LAK": -1.0}, {"member": "Mo in place of Al at the Σ5 (310)[001] symmetric tilt boundary of CuAl2 (θ phase), 2.2 per nm²", "note": "The clean boundary has 0.502 fΩ m² in r²SCAN. Its disturbed atoms lie in separate layers, or spread over more than 9 Å, so it may include a fault beside the named boundary, and its values are those of the whole. In r²SCAN and PBEsol and LAK this cell or the clean one lacks the second, refined self-consistent run, so their difference is less sure.", "r²SCAN": 100.0, "PBEsol": 111.0, "LAK": 95.0}, {"member": "Mo in place of Al at the Σ5 (310)[001] symmetric tilt boundary of NiAl (CsCl type), 3.86 per nm²", "note": "The clean boundary has 0.575 fΩ m² in r²SCAN. In r²SCAN and PBEsol and LAK this cell or the clean one lacks the second, refined self-consistent run, so their difference is less sure.", "r²SCAN": 86.0, "PBEsol": 88.0, "LAK": 86.0}, {"member": "Mo in place of Al at the Σ5 (310)[001] symmetric tilt boundary of RuAl (CsCl type), 3.55 per nm²", "note": "The clean boundary has 2.39 fΩ m² in r²SCAN. In r²SCAN the guest hardly binds to this boundary, if at all, so it wouldn't gather there. Its site lies 3.3 Å from the plane, inside a grain. In r²SCAN and PBEsol and LAK this cell or the clean one lacks the second, refined self-consistent run, so their difference is less sure. In the transmission's longer slab r²SCAN leaves a force of 0.11 eV/Å on a relaxed atom.", "r²SCAN": 6.0, "PBEsol": 8.0, "LAK": 5.0}, {"member": "Mo in place of Al at the Σ9 (221)[1-10] symmetric tilt boundary of NiAl (CsCl type), 4.06 per nm²", "note": "The clean boundary has 1.11 fΩ m² in r²SCAN. Few or none of the search's random starts led straight to this form, so a lower one may well exist. In r²SCAN and PBEsol and LAK this cell or the clean one lacks the second, refined self-consistent run, so their difference is less sure.", "r²SCAN": 48.0, "PBEsol": 54.0, "LAK": 40.0}, {"member": "Mo in place of Co at the Σ11 (113)[1-10] symmetric tilt boundary of CoSi2 (fluorite), 2.13 per nm²", "note": "The clean boundary has 1.99 fΩ m² in r²SCAN. In r²SCAN and PBEsol and LAK this cell or the clean one lacks the second, refined self-consistent run, so their difference is less sure.", "r²SCAN": -4.0, "PBEsol": -5.0, "LAK": -1.0}, {"member": "Mo in place of Co at the Σ5 (310)[001] symmetric tilt boundary of CoSi2 (fluorite), 1.12 per nm²", "note": "The clean boundary has 2.35 fΩ m² in r²SCAN. Few or none of the search's random starts led straight to this form, so a lower one may well exist. The dilute search set a lower form aside, since the host changed in it or the guest left. In r²SCAN and PBEsol and LAK this cell or the clean one lacks the second, refined self-consistent run, so their difference is less sure.", "r²SCAN": 11.0, "PBEsol": 9.0, "LAK": 12.0}, {"member": "Mo in place of Cu at the (101)[010] symmetric tilt boundary of CuAl2 (θ phase), 4.34 per nm²", "note": "The clean boundary has 0.669 fΩ m² in r²SCAN. From its start at the searched site the grains slid by 0.5 Å, and neighbours' distances changed by up to 1.2 Å. So the boundary has changed its form, and the added resistance includes that. In r²SCAN and PBEsol and LAK this cell or the clean one lacks the second, refined self-consistent run, so their difference is less sure.", "r²SCAN": 301.0, "PBEsol": 299.0, "LAK": 302.0}, {"member": "Mo in place of Cu at the (112)[1-10] symmetric tilt boundary of CuAl2 (θ phase), 1.21 per nm²", "note": "The clean boundary has 0.588 fΩ m² in r²SCAN. Its disturbed atoms lie in separate layers, or spread over more than 9 Å, so it may include a fault beside the named boundary, and its values are those of the whole. Few or none of the search's random starts led straight to this form, so a lower one may well exist. In r²SCAN and PBEsol and LAK this cell or the clean one lacks the second, refined self-consistent run, so their difference is less sure.", "r²SCAN": 55.0, "PBEsol": 63.0, "LAK": 53.0}, {"member": "Mo in place of Cu at the (211) twin boundary of CuAl2 (θ phase), 2.71 per nm²", "note": "The clean boundary has 0.914 fΩ m² in r²SCAN. Its disturbed atoms lie in separate layers, or spread over more than 9 Å, so it may include a fault beside the named boundary, and its values are those of the whole. In r²SCAN and PBEsol and LAK this cell or the clean one lacks the second, refined self-consistent run, so their difference is less sure.", "r²SCAN": 30.0, "PBEsol": 29.0, "LAK": 29.0}, {"member": "Mo in place of Cu at the Σ5 (310)[001] symmetric tilt boundary of CuAl2 (θ phase), 1.1 per nm²", "note": "The clean boundary has 0.502 fΩ m² in r²SCAN. Its disturbed atoms lie in separate layers, or spread over more than 9 Å, so it may include a fault beside the named boundary, and its values are those of the whole. The dilute search set a lower form aside, since the host changed in it or the guest left. In r²SCAN and PBEsol and LAK this cell or the clean one lacks the second, refined self-consistent run, so their difference is less sure.", "r²SCAN": 64.0, "PBEsol": 71.0, "LAK": 62.0}, {"member": "Mo in place of Ni at the (011) twin boundary of NiSi (MnP type), 3.01 per nm²", "note": "The clean boundary has 1.84 fΩ m² in r²SCAN. In r²SCAN and PBEsol and LAK this cell or the clean one lacks the second, refined self-consistent run, so their difference is less sure.", "r²SCAN": 28.0, "PBEsol": 31.0, "LAK": 26.0}, {"member": "Mo in place of Ni at the (101) twin boundary of NiSi (MnP type), 1.98 per nm²", "r²SCAN": 34.0, "PBEsol": 31.0, "LDA": 32.0}, {"member": "Mo in place of Ni at the (110) twin boundary of NiSi (MnP type), 2.94 per nm²", "note": "The clean boundary has 1.17 fΩ m² in r²SCAN. In r²SCAN and PBEsol and LAK this cell or the clean one lacks the second, refined self-consistent run, so their difference is less sure.", "r²SCAN": 65.0, "PBEsol": 65.0, "LAK": 65.0}, {"member": "Mo in place of Ni at the Σ3 (111)[1-10] symmetric tilt boundary of NiAl (CsCl type), 3.52 per nm²", "note": "The clean boundary has 0.7 fΩ m² in r²SCAN. In r²SCAN and PBEsol and LAK this cell or the clean one lacks the second, refined self-consistent run, so their difference is less sure.", "r²SCAN": 58.0, "PBEsol": 56.0, "LAK": 59.0}, {"member": "Mo in place of Ni at the Σ3 (112)[1-10] symmetric tilt boundary of NiAl (CsCl type), 2.49 per nm²", "note": "The clean boundary has 0.291 fΩ m² in r²SCAN. In r²SCAN and PBEsol and LAK this cell or the clean one lacks the second, refined self-consistent run, so their difference is less sure.", "r²SCAN": 152.0, "PBEsol": 154.0, "LAK": 148.0}, {"member": "Mo in place of Ni at the Σ5 (310)[001] symmetric tilt boundary of NiAl (CsCl type), 3.86 per nm²", "note": "The clean boundary has 0.575 fΩ m² in r²SCAN. In r²SCAN and PBEsol and LAK this cell or the clean one lacks the second, refined self-consistent run, so their difference is less sure.", "r²SCAN": 42.0, "PBEsol": 43.0, "LAK": 42.0}, {"member": "Mo in place of Ni at the Σ9 (221)[1-10] symmetric tilt boundary of NiAl (CsCl type), 4.06 per nm²", "note": "The clean boundary has 1.11 fΩ m² in r²SCAN. Few or none of the search's random starts led straight to this form, so a lower one may well exist. In r²SCAN and PBEsol and LAK this cell or the clean one lacks the second, refined self-consistent run, so their difference is less sure.", "r²SCAN": 25.0, "PBEsol": 26.0, "LAK": 22.0}, {"member": "Mo in place of Ru at the Σ3 (111)[1-10] symmetric tilt boundary of RuAl (CsCl type), 3.24 per nm²", "note": "The clean boundary has 1.5 fΩ m² in r²SCAN. In r²SCAN and PBEsol and LAK this cell or the clean one lacks the second, refined self-consistent run, so their difference is less sure.", "r²SCAN": 51.0, "PBEsol": 41.0, "LAK": 59.0}, {"member": "Mo in place of Ru at the Σ3 (112)[1-10] symmetric tilt boundary of RuAl (CsCl type), 2.29 per nm²", "note": "The clean boundary has 0.655 fΩ m² in r²SCAN. In r²SCAN and PBEsol and LAK this cell or the clean one lacks the second, refined self-consistent run, so their difference is less sure.", "r²SCAN": 49.0, "PBEsol": 52.0, "LAK": 46.0}, {"member": "Mo in place of Ru at the Σ5 (310)[001] symmetric tilt boundary of RuAl (CsCl type), 3.55 per nm²", "note": "The clean boundary has 2.39 fΩ m² in r²SCAN. In r²SCAN and PBEsol and LAK this cell or the clean one lacks the second, refined self-consistent run, so their difference is less sure. In the transmission's longer slab r²SCAN leaves a force of 0.11 eV/Å on a relaxed atom.", "r²SCAN": 20.0, "PBEsol": 18.0, "LAK": 20.0}, {"member": "Mo in place of Sc at the Σ11 (113)[1-10] symmetric tilt boundary of Al3Sc (L12), 1.81 per nm²", "note": "The clean boundary has 1.74 fΩ m² in r²SCAN. In r²SCAN and PBEsol and LAK this cell or the clean one lacks the second, refined self-consistent run, so their difference is less sure.", "r²SCAN": -7.0, "PBEsol": -6.0, "LAK": -8.0}, {"member": "Mo in place of Sc at the Σ5 (210)[001] symmetric tilt boundary of Al3Sc (L12), 2.68 per nm²", "note": "The clean boundary has 1.54 fΩ m² in r²SCAN. In r²SCAN and PBEsol and LAK this cell or the clean one lacks the second, refined self-consistent run, so their difference is less sure.", "r²SCAN": 45.0, "PBEsol": 48.0, "LAK": 45.0}, {"member": "Mo in place of Sc at the Σ5 (310)[001] symmetric tilt boundary of Al3Sc (L12), 1.89 per nm²", "note": "The clean boundary has 1.79 fΩ m² in r²SCAN. In r²SCAN and PBEsol and LAK this cell or the clean one lacks the second, refined self-consistent run, so their difference is less sure.", "r²SCAN": 11.0, "PBEsol": 9.0, "LAK": 13.0}, {"member": "Mo in place of Si at the (011) twin boundary of NiSi (MnP type), 3.01 per nm²", "note": "The clean boundary has 1.84 fΩ m² in r²SCAN. In r²SCAN the guest hardly binds to this boundary, if at all, so it wouldn't gather there. Its site lies 1.0 Å from the plane. From its start at the searched site the grains slid by 1.4 Å, and neighbours' distances changed by up to 1.2 Å. So the boundary has changed its form, and the added resistance includes that. In r²SCAN and PBEsol and LAK this cell or the clean one lacks the second, refined self-consistent run, so their difference is less sure.", "r²SCAN": 34.0, "PBEsol": 34.0, "LAK": 34.0}, {"member": "Mo in place of Si at the (011) twin boundary of TiSi2 (C54), 3.53 per nm²", "note": "The clean boundary has 0.826 fΩ m² in r²SCAN. In r²SCAN and PBEsol and LAK this cell or the clean one lacks the second, refined self-consistent run, so their difference is less sure.", "r²SCAN": 103.0, "PBEsol": 113.0, "LAK": 104.0}, {"member": "Mo in place of Si at the (101) twin boundary of NiSi (MnP type), 1.98 per nm²", "note": "The clean boundary has 1.67 fΩ m² in r²SCAN. Few or none of the search's random starts led straight to this form, so a lower one may well exist. In r²SCAN and PBEsol and LAK this cell or the clean one lacks the second, refined self-consistent run, so their difference is less sure.", "r²SCAN": 50.0, "PBEsol": 47.0, "LAK": 52.0}, {"member": "Mo in place of Si at the (110) twin boundary of NiSi (MnP type), 2.94 per nm²", "note": "The clean boundary has 1.17 fΩ m² in r²SCAN. In r²SCAN and PBEsol and LAK this cell or the clean one lacks the second, refined self-consistent run, so their difference is less sure.", "r²SCAN": 77.0, "PBEsol": 73.0, "LAK": 80.0}, {"member": "Mo in place of Si at the (112)[1-10] symmetric tilt boundary of MoSi2 (C11b), 1.22 per nm²", "note": "The clean boundary has 14.8 fΩ m² in r²SCAN. In r²SCAN and PBEsol and LAK this cell or the clean one lacks the second, refined self-consistent run, so their difference is less sure. That matters more in this crystal. In the transmission's longer slab r²SCAN leaves a force of 0.11 eV/Å on a relaxed atom. In r²SCAN, PBEsol and LAK: a crystal has few channels. ", "r²SCAN": -31.0, "PBEsol": -35.0, "LAK": -27.0}, {"member": "Mo in place of Si at the (113) twin boundary of TiSi2 (C54), 2.79 per nm²", "note": "The clean boundary has 1.67 fΩ m² in r²SCAN. In r²SCAN and PBEsol and LAK this cell or the clean one lacks the second, refined self-consistent run, so their difference is less sure.", "r²SCAN": 8.0, "PBEsol": 9.0, "LAK": 6.0}, {"member": "Mo in place of Si at the (131) twin boundary of TiSi2 (C54), 2.74 per nm²", "note": "The clean boundary has 1.94 fΩ m² in r²SCAN. In r²SCAN and PBEsol and LAK this cell or the clean one lacks the second, refined self-consistent run, so their difference is less sure.", "r²SCAN": 19.0, "PBEsol": 20.0, "LAK": 19.0}, {"member": "Mo in place of Si at the Σ11 (113)[1-10] symmetric tilt boundary of CoSi2 (fluorite), 2.13 per nm²", "note": "The clean boundary has 1.99 fΩ m² in r²SCAN. In r²SCAN and PBEsol and LAK this cell or the clean one lacks the second, refined self-consistent run, so their difference is less sure.", "r²SCAN": 109.0, "PBEsol": 108.0, "LAK": 110.0}, {"member": "Mo in place of Si at the Σ5 (310)[001] symmetric tilt boundary of CoSi2 (fluorite), 1.12 per nm²", "note": "The clean boundary has 2.35 fΩ m² in r²SCAN. Few or none of the search's random starts led straight to this form, so a lower one may well exist. In r²SCAN and PBEsol and LAK this cell or the clean one lacks the second, refined self-consistent run, so their difference is less sure.", "r²SCAN": 5.0, "PBEsol": 5.0, "LAK": 4.0}, {"member": "Mo in place of Ti at the (011) twin boundary of TiSi2 (C54), 3.53 per nm²", "note": "The clean boundary has 0.826 fΩ m² in r²SCAN. In r²SCAN the guest hardly binds to this boundary, if at all, so it wouldn't gather there. Its site lies 3.0 Å from the plane, inside a grain. In r²SCAN and PBEsol and LAK this cell or the clean one lacks the second, refined self-consistent run, so their difference is less sure.", "r²SCAN": 76.0, "PBEsol": 79.0, "LAK": 79.0}, {"member": "Mo in place of Ti at the (113) twin boundary of TiSi2 (C54), 2.79 per nm²", "note": "The clean boundary has 1.67 fΩ m² in r²SCAN. In r²SCAN the guest hardly binds to this boundary, if at all, so it wouldn't gather there. Its site lies 1.3 Å from the plane. In r²SCAN and PBEsol and LAK this cell or the clean one lacks the second, refined self-consistent run, so their difference is less sure.", "r²SCAN": 23.0, "PBEsol": 25.0, "LAK": 22.0}, {"member": "Mo in place of Ti at the (131) twin boundary of TiSi2 (C54), 2.74 per nm²", "note": "The clean boundary has 1.94 fΩ m² in r²SCAN. In r²SCAN the guest hardly binds to this boundary, if at all, so it wouldn't gather there. Its site lies 0.4 Å from the plane. In r²SCAN and PBEsol and LAK this cell or the clean one lacks the second, refined self-consistent run, so their difference is less sure.", "r²SCAN": 38.0, "PBEsol": 36.0, "LAK": 39.0}], "agreement": {"margin": 3.0, "PBEsol against r²SCAN": {"on_each_member's_sign": {"agree": 78, "disagree": 0, "too_close_to_tell": 10}, "on_each_pair's_order": {"agree": 3522, "disagree": 5, "too_close_to_tell": 301}, "mean_difference": 1.27, "mean_absolute_difference_as_percent_of_the_mean_size": 6.3, "mean_absolute_difference_in_changes_between_members_as_percent_of_their_mean_size": 7.1}, "LAK against r²SCAN": {"on_each_member's_sign": {"agree": 71, "disagree": 0, "too_close_to_tell": 11}, "on_each_pair's_order": {"agree": 3007, "disagree": 4, "too_close_to_tell": 310}, "mean_difference": -1.02, "mean_absolute_difference_as_percent_of_the_mean_size": 3.9, "mean_absolute_difference_in_changes_between_members_as_percent_of_their_mean_size": 4.4}, "PBEsol+SOC against r²SCAN": {"on_each_member's_sign": {"agree": 10, "disagree": 0, "too_close_to_tell": 4}, "on_each_pair's_order": {"agree": 76, "disagree": 0, "too_close_to_tell": 15}, "mean_difference": -5.0, "mean_absolute_difference_as_percent_of_the_mean_size": 20.9, "mean_absolute_difference_in_changes_between_members_as_percent_of_their_mean_size": 25.7}, "LDA against r²SCAN": {"on_each_member's_sign": {"agree": 6, "disagree": 0}, "on_each_pair's_order": {"agree": 15, "disagree": 0}, "mean_difference": 60.2, "mean_absolute_difference_as_percent_of_the_mean_size": 11.5, "mean_absolute_difference_in_changes_between_members_as_percent_of_their_mean_size": 13.4}}}]}